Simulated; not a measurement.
{"material": "Mn in Cu at 900 K", "family": "solutes at the grain boundaries of a chip's metals", "design": {"metal": "Cu", "solute": "Mn", "kelvin": 900}, "subject": "A solute's segregation to high-angle grain boundaries of a metal", "method": "The DFT code: r²SCAN with PAW at 420 eV and Gaussian smearing of 0.2 eV, extrapolated to none, with spin where the host is Ni, and a starting spin on solutes that may keep one. One solute lies in a cube of 108 atoms, or at one of three high-angle boundaries in a periodic bicrystal of 88 to 100. The learned potential PET-OMat (or PET-MAD, for O and F in Ni) picks up to four sites at each, and DFT relaxes them. The boundaries' widths, the harmonic vibrations and the thermal expansion come from such a potential. White and Coghlan's isotherm combines the sites. Each energy is corrected, from DFT's stress, for the strain that the cell would release if the grain could swell or the boundary widen. The boundary's stiffness is the potential's.", "check_against_measurements": {"summary": "Fourteen pairs, eleven in Cu or Ni and one each in Al, Pt and Nb, were compared with tracer diffusion, Auger spectra, microanalysis and boundary energies (among them Divinski and co-workers' on Ag, Bi, Ge and Ni in Cu), whose methods can differ by 0.3 eV, and by 0.9 for Fe in Cu. The change between two solutes, which was tested only in Cu and Ni, was 0.28 eV off, against 0.46 for predicting no change (in Cu alone, 0.27 against 0.34), with 17 of 18 large changes in the right direction, and our values were on average 0.2 eV too strong, and up to 0.5, or 0.7 for Co in Nb, a metal that isn't offered because one of our boundaries in it is unsound. The measured values were about 0.6 of ours, so the error grows with the strength, and none stronger than −1.1 eV was checked outside Fe. In Fe, which isn't offered, ten pairs did worse than predicting no change (0.55 against 0.35). Six more pairs, whose measurements are probably only bounds, came out 0.2 to 0.7 eV stronger than those, and nothing checks a solute in Ag, the deepest site or the added volume. The clean boundaries' energies, which the reports print, failed a check against hot metals (0.92 J/m² in Cu, against 0.63).", "properties": {"free energy of segregation to the boundaries": {"bar": "missed, with an error in a change of 0.28 eV on the fourteen pairs that we picked after seeing the measurements and before calculating, which is just at the bar and beats the 0.46 of predicting no change, and of 0.47 eV, with 12 of 18 large changes in the right direction, under the rules as first written, where predicting no change gives 0.39", "least_change_taken_as_resolved": "0.55 eV"}}, "failed": {"a clean boundary's energy": "an error in a change of 0.60 in the logarithm, against a bar of 0.30 and 0.50 for predicting no change"}}, "limits": "Three ordered boundaries stand for a polycrystal's. The sites fill independently, so solutes neither attract nor repel one another, beyond their own images 7 to 10 Å away. Whether the solute would dissolve or precipitate isn't tested. A site is set aside if the boundary rebuilds around it and stays so without the solute. In the small cell one grain can slide about 1 Å towards a solute. Such sites are kept, and their number is rough. A solute with no preference comes out near −0.05 eV, since the sites that are counted can make several monolayers. A solute with spin starts from one state in each cell, and no lower one is sought. In test cells of non-magnetic metals, of which only Cu's had a grain boundary, other starts lowered none by more than 0.13 eV, except Co in Au (0.7 eV).", "values": [{"property": "volume that one dissolved atom adds", "value": 3.477, "unit": "Å³"}, {"property": "free energy of segregation to the boundaries", "value": -0.244, "unit": "eV"}, {"property": "segregation energy at the deepest site that was calculated", "value": -0.346, "unit": "eV"}], "free_energy_of_segregation_eV_by_kelvin": {"400": -0.238, "500": -0.235, "600": -0.234, "700": -0.236, "800": -0.239, "900": -0.244}, "report": "Cu is fcc here, with a = 3.577 Å and a bulk modulus of 163 GPa.\nIn the grain, Mn (in place of one Cu, 12 neighbours at 2.56 Å and the next at 3.57, +3.9 µB) changes the volume by +3.48 Å³, or +30% of one Cu atom's. The learned potential PET-OMat relaxed that cell, and r²SCAN relaxed it further.\nThe energy to move one Mn from the grain to each site, without vibrations, so that a negative one attracts it. The learned potential PET-OMat picked and first relaxed these sites, and r²SCAN in the DFT code relaxed them further wherever its forces asked for that. A site's number names a place in that clean boundary, and is the same for every solute in this metal. Its count can take in other sites that are nearly alike.\n  Σ5(210) tilt, clean 1.04 J/m² at 0 K:\n    -0.35 eV, counted as 7.0 sites/nm² (in place of one Cu, 0.0 Å from site 3, 12 neighbours at 2.64–2.74 Å and the next at 3.50, +4.1 µB)\n    -0.25 eV, counted as 14.0 sites/nm² (in place of one Cu, 0.2 Å from site 2, 11 neighbours at 2.50–2.82 Å and the next at 3.13, +4.0 µB)\n    -0.08 eV, counted as 28.0 sites/nm² (in place of one Cu, 0.0 Å from site 4, 12 neighbours at 2.49–2.66 Å and the next at 3.40, +3.8 µB)\n  Σ9(221) tilt, clean 0.86 J/m² at 0 K:\n    -0.13 eV, counted as 10.4 sites/nm² (in place of one Cu, 0.2 Å from site 4, with like sites only 2.53 Å apart, 11 neighbours at 2.41–2.79 Å and the next at 3.30, +3.9 µB)\n    -0.09 eV, counted as 10.4 sites/nm² (in place of one Cu, 0.1 Å from site 6, with like sites only 2.53 Å apart, 12 neighbours at 2.52–2.88 Å and the next at 3.28, +3.9 µB)\n    -0.04 eV, counted as 10.4 sites/nm² (in place of one Cu, 0.0 Å from site 11, with like sites only 2.51 Å apart, 12 neighbours at 2.55–2.60 Å and the next at 3.49, +3.9 µB)\n    Sites set aside, since the metal stayed rebuilt in the potential once the solute was gone: 1.\n  Σ5(100) twist, clean 0.87 J/m² at 0 K:\n    -0.26 eV, counted as 6.3 sites/nm² (in place of one Cu, 0.0 Å from site 2, 12 neighbours at 2.64–2.66 Å and the next at 3.49, +4.1 µB)\n    -0.09 eV, counted as 25.0 sites/nm² (in place of one Cu, 0.2 Å from site 1, with like sites only 2.35 Å apart, 11 neighbours at 2.41–2.90 Å and the next at 3.29, +3.9 µB)\n    -0.05 eV, counted as 25.0 sites/nm² (in place of one Cu, 0.0 Å from site 3, with like sites only 2.49 Å apart, 12 neighbours at 2.51–2.65 Å and the next at 3.50, +3.8 µB)\nTo the three boundaries together, at 900 K and a quarter of a monolayer, the free energy of segregation is -0.24 eV. It would be -0.25 without the vibrations and thermal expansion, which are the learned potential's, on the structures that it relaxed.", "cells": [{"cell": "clean grain", "dft_version": "0.2.0", "k_mesh": [6, 6, 6], "energy_eV": -716173.368090774, "stress_GPa": [[-0.0239, 0.0, -0.0], [0.0, -0.0239, -0.0], [-0.0, -0.0, -0.0239]], "total_site_moment_bohr_magnetons": 0.0, "start_made_by": "the ideal lattice", "start_angstrom": {"symbols": ["Cu", "Cu", "Cu", "Cu", "Cu", "Cu", "Cu", "Cu", "Cu", "Cu", "Cu", "Cu", "Cu", "Cu", "Cu", "Cu", "Cu", "Cu", "Cu", "Cu", "Cu", "Cu", "Cu", "Cu", "Cu", "Cu", "Cu", "Cu", "Cu", "Cu", "Cu", "Cu", "Cu", "Cu", "Cu", "Cu", "Cu", "Cu", "Cu", "Cu", "Cu", "Cu", "Cu", "Cu", "Cu", "Cu", "Cu", "Cu", "Cu", "Cu", "Cu", "Cu", "Cu", "Cu", "Cu", "Cu", "Cu", "Cu", "Cu", "Cu", "Cu", "Cu", "Cu", "Cu", "Cu", "Cu", "Cu", "Cu", "Cu", "Cu", "Cu", "Cu", "Cu", "Cu", "Cu", "Cu", "Cu", "Cu", "Cu", "Cu", "Cu", "Cu", "Cu", "Cu", "Cu", "Cu", "Cu", "Cu", "Cu", "Cu", "Cu", "Cu", "Cu", "Cu", "Cu", "Cu", "Cu", "Cu", "Cu", "Cu", "Cu", "Cu", "Cu", "Cu", "Cu", "Cu", "Cu", "Cu"], "cell": [[10.7304, 0.0, 0.0], [0.0, 10.7304, 0.0], [0.0, 0.0, 10.7304]], "positions": [[0.0, 0.0, 0.0], [0.0, 1.7884, 1.7884], [1.7884, 0.0, 1.7884], [1.7884, 1.7884, 0.0], [0.0, 0.0, 3.5768], [0.0, 1.7884, 5.3652], [1.7884, 0.0, 5.3652], [1.7884, 1.7884, 3.5768], [0.0, 0.0, 7.1536], [0.0, 1.7884, 8.942], [1.7884, 0.0, 8.942], [1.7884, 1.7884, 7.1536], [0.0, 3.5768, 0.0], [0.0, 5.3652, 1.7884], [1.7884, 3.5768, 1.7884], [1.7884, 5.3652, 0.0], [0.0, 3.5768, 3.5768], [0.0, 5.3652, 5.3652], [1.7884, 3.5768, 5.3652], [1.7884, 5.3652, 3.5768], [0.0, 3.5768, 7.1536], [0.0, 5.3652, 8.942], [1.7884, 3.5768, 8.942], [1.7884, 5.3652, 7.1536], [0.0, 7.1536, 0.0], [0.0, 8.942, 1.7884], [1.7884, 7.1536, 1.7884], [1.7884, 8.942, 0.0], [0.0, 7.1536, 3.5768], [0.0, 8.942, 5.3652], [1.7884, 7.1536, 5.3652], [1.7884, 8.942, 3.5768], [0.0, 7.1536, 7.1536], [0.0, 8.942, 8.942], [1.7884, 7.1536, 8.942], [1.7884, 8.942, 7.1536], [3.5768, 0.0, 0.0], [3.5768, 1.7884, 1.7884], [5.3652, 0.0, 1.7884], [5.3652, 1.7884, 0.0], [3.5768, 0.0, 3.5768], [3.5768, 1.7884, 5.3652], [5.3652, 0.0, 5.3652], [5.3652, 1.7884, 3.5768], [3.5768, 0.0, 7.1536], [3.5768, 1.7884, 8.942], [5.3652, 0.0, 8.942], [5.3652, 1.7884, 7.1536], [3.5768, 3.5768, 0.0], [3.5768, 5.3652, 1.7884], [5.3652, 3.5768, 1.7884], [5.3652, 5.3652, 0.0], [3.5768, 3.5768, 3.5768], [3.5768, 5.3652, 5.3652], [5.3652, 3.5768, 5.3652], [5.3652, 5.3652, 3.5768], [3.5768, 3.5768, 7.1536], [3.5768, 5.3652, 8.942], [5.3652, 3.5768, 8.942], [5.3652, 5.3652, 7.1536], [3.5768, 7.1536, 0.0], [3.5768, 8.942, 1.7884], [5.3652, 7.1536, 1.7884], [5.3652, 8.942, 0.0], [3.5768, 7.1536, 3.5768], [3.5768, 8.942, 5.3652], [5.3652, 7.1536, 5.3652], [5.3652, 8.942, 3.5768], [3.5768, 7.1536, 7.1536], [3.5768, 8.942, 8.942], [5.3652, 7.1536, 8.942], [5.3652, 8.942, 7.1536], [7.1536, 0.0, 0.0], [7.1536, 1.7884, 1.7884], [8.942, 0.0, 1.7884], [8.942, 1.7884, 0.0], [7.1536, 0.0, 3.5768], [7.1536, 1.7884, 5.3652], [8.942, 0.0, 5.3652], [8.942, 1.7884, 3.5768], [7.1536, 0.0, 7.1536], [7.1536, 1.7884, 8.942], [8.942, 0.0, 8.942], [8.942, 1.7884, 7.1536], [7.1536, 3.5768, 0.0], [7.1536, 5.3652, 1.7884], [8.942, 3.5768, 1.7884], [8.942, 5.3652, 0.0], [7.1536, 3.5768, 3.5768], [7.1536, 5.3652, 5.3652], [8.942, 3.5768, 5.3652], [8.942, 5.3652, 3.5768], [7.1536, 3.5768, 7.1536], [7.1536, 5.3652, 8.942], [8.942, 3.5768, 8.942], [8.942, 5.3652, 7.1536], [7.1536, 7.1536, 0.0], [7.1536, 8.942, 1.7884], [8.942, 7.1536, 1.7884], [8.942, 8.942, 0.0], [7.1536, 7.1536, 3.5768], [7.1536, 8.942, 5.3652], [8.942, 7.1536, 5.3652], [8.942, 8.942, 3.5768], [7.1536, 7.1536, 7.1536], [7.1536, 8.942, 8.942], [8.942, 7.1536, 8.942], [8.942, 8.942, 7.1536]]}, "relaxed_by_dft_angstrom": {"symbols": ["Cu", "Cu", "Cu", "Cu", "Cu", "Cu", "Cu", "Cu", "Cu", "Cu", "Cu", "Cu", "Cu", "Cu", "Cu", "Cu", "Cu", "Cu", "Cu", "Cu", "Cu", "Cu", "Cu", "Cu", "Cu", "Cu", "Cu", "Cu", "Cu", "Cu", "Cu", "Cu", "Cu", "Cu", "Cu", "Cu", "Cu", "Cu", "Cu", "Cu", "Cu", "Cu", "Cu", "Cu", "Cu", "Cu", "Cu", "Cu", "Cu", "Cu", "Cu", "Cu", "Cu", "Cu", "Cu", "Cu", "Cu", "Cu", "Cu", "Cu", "Cu", "Cu", "Cu", "Cu", "Cu", "Cu", "Cu", "Cu", "Cu", "Cu", "Cu", "Cu", "Cu", "Cu", "Cu", "Cu", "Cu", "Cu", "Cu", "Cu", "Cu", "Cu", "Cu", "Cu", "Cu", "Cu", "Cu", "Cu", "Cu", "Cu", "Cu", "Cu", "Cu", "Cu", "Cu", "Cu", "Cu", "Cu", "Cu", "Cu", "Cu", "Cu", "Cu", "Cu", "Cu", "Cu", "Cu", "Cu"], "cell": [[10.7304, 0.0, 0.0], [0.0, 10.7304, 0.0], [0.0, 0.0, 10.7304]], "positions": [[-0.0, -0.0, -0.0], [-0.0, 1.7884, 1.7884], [1.7884, -0.0, 1.7884], [1.7884, 1.7884, -0.0], [-0.0, -0.0, 3.5768], [-0.0, 1.7884, 5.3652], [1.7884, -0.0, 5.3652], [1.7884, 1.7884, 3.5768], [-0.0, -0.0, 7.1536], [-0.0, 1.7884, 8.942], [1.7884, -0.0, 8.942], [1.7884, 1.7884, 7.1536], [-0.0, 3.5768, -0.0], [-0.0, 5.3652, 1.7884], [1.7884, 3.5768, 1.7884], [1.7884, 5.3652, -0.0], [-0.0, 3.5768, 3.5768], [-0.0, 5.3652, 5.3652], [1.7884, 3.5768, 5.3652], [1.7884, 5.3652, 3.5768], [-0.0, 3.5768, 7.1536], [-0.0, 5.3652, 8.942], [1.7884, 3.5768, 8.942], [1.7884, 5.3652, 7.1536], [-0.0, 7.1536, -0.0], [-0.0, 8.942, 1.7884], [1.7884, 7.1536, 1.7884], [1.7884, 8.942, -0.0], [-0.0, 7.1536, 3.5768], [-0.0, 8.942, 5.3652], [1.7884, 7.1536, 5.3652], [1.7884, 8.942, 3.5768], [-0.0, 7.1536, 7.1536], [-0.0, 8.942, 8.942], [1.7884, 7.1536, 8.942], [1.7884, 8.942, 7.1536], [3.5768, -0.0, -0.0], [3.5768, 1.7884, 1.7884], [5.3652, -0.0, 1.7884], [5.3652, 1.7884, -0.0], [3.5768, -0.0, 3.5768], [3.5768, 1.7884, 5.3652], [5.3652, -0.0, 5.3652], [5.3652, 1.7884, 3.5768], [3.5768, -0.0, 7.1536], [3.5768, 1.7884, 8.942], [5.3652, -0.0, 8.942], [5.3652, 1.7884, 7.1536], [3.5768, 3.5768, -0.0], [3.5768, 5.3652, 1.7884], [5.3652, 3.5768, 1.7884], [5.3652, 5.3652, -0.0], [3.5768, 3.5768, 3.5768], [3.5768, 5.3652, 5.3652], [5.3652, 3.5768, 5.3652], [5.3652, 5.3652, 3.5768], [3.5768, 3.5768, 7.1536], [3.5768, 5.3652, 8.942], [5.3652, 3.5768, 8.942], [5.3652, 5.3652, 7.1536], [3.5768, 7.1536, -0.0], [3.5768, 8.942, 1.7884], [5.3652, 7.1536, 1.7884], [5.3652, 8.942, -0.0], [3.5768, 7.1536, 3.5768], [3.5768, 8.942, 5.3652], [5.3652, 7.1536, 5.3652], [5.3652, 8.942, 3.5768], [3.5768, 7.1536, 7.1536], [3.5768, 8.942, 8.942], [5.3652, 7.1536, 8.942], [5.3652, 8.942, 7.1536], [7.1536, -0.0, -0.0], [7.1536, 1.7884, 1.7884], [8.942, -0.0, 1.7884], [8.942, 1.7884, -0.0], [7.1536, -0.0, 3.5768], [7.1536, 1.7884, 5.3652], [8.942, -0.0, 5.3652], [8.942, 1.7884, 3.5768], [7.1536, -0.0, 7.1536], [7.1536, 1.7884, 8.942], [8.942, -0.0, 8.942], [8.942, 1.7884, 7.1536], [7.1536, 3.5768, -0.0], [7.1536, 5.3652, 1.7884], [8.942, 3.5768, 1.7884], [8.942, 5.3652, -0.0], [7.1536, 3.5768, 3.5768], [7.1536, 5.3652, 5.3652], [8.942, 3.5768, 5.3652], [8.942, 5.3652, 3.5768], [7.1536, 3.5768, 7.1536], [7.1536, 5.3652, 8.942], [8.942, 3.5768, 8.942], [8.942, 5.3652, 7.1536], [7.1536, 7.1536, -0.0], [7.1536, 8.942, 1.7884], [8.942, 7.1536, 1.7884], [8.942, 8.942, -0.0], [7.1536, 7.1536, 3.5768], [7.1536, 8.942, 5.3652], [8.942, 7.1536, 5.3652], [8.942, 8.942, 3.5768], [7.1536, 7.1536, 7.1536], [7.1536, 8.942, 8.942], [8.942, 7.1536, 8.942], [8.942, 8.942, 7.1536]]}}, {"cell": "grain with one Mn", "site": "in place of one Cu, 12 neighbours at 2.56 Å and the next at 3.57, +3.9 µB", "energy_from_the_grain_eV": 0.0, "dft_version": "0.2.0", "k_mesh": [6, 6, 6], "energy_eV": -713446.083587104, "stress_GPa": [[-0.4832, 0.0, -0.0], [0.0, -0.4832, -0.0], [-0.0, -0.0, -0.4832]], "total_site_moment_bohr_magnetons": 4.2, "start_made_by": "relaxation in the learned potential PET-OMat", "start_angstrom": {"symbols": ["Mn", "Cu", "Cu", "Cu", "Cu", "Cu", "Cu", "Cu", "Cu", "Cu", "Cu", "Cu", "Cu", "Cu", "Cu", "Cu", "Cu", "Cu", "Cu", "Cu", "Cu", "Cu", "Cu", "Cu", "Cu", "Cu", "Cu", "Cu", "Cu", "Cu", "Cu", "Cu", "Cu", "Cu", "Cu", "Cu", "Cu", "Cu", "Cu", "Cu", "Cu", "Cu", "Cu", "Cu", "Cu", "Cu", "Cu", "Cu", "Cu", "Cu", "Cu", "Cu", "Cu", "Cu", "Cu", "Cu", "Cu", "Cu", "Cu", "Cu", "Cu", "Cu", "Cu", "Cu", "Cu", "Cu", "Cu", "Cu", "Cu", "Cu", "Cu", "Cu", "Cu", "Cu", "Cu", "Cu", "Cu", "Cu", "Cu", "Cu", "Cu", "Cu", "Cu", "Cu", "Cu", "Cu", "Cu", "Cu", "Cu", "Cu", "Cu", "Cu", "Cu", "Cu", "Cu", "Cu", "Cu", "Cu", "Cu", "Cu", "Cu", "Cu", "Cu", "Cu", "Cu", "Cu", "Cu", "Cu"], "cell": [[10.7304, 0.0, 0.0], [0.0, 10.7304, 0.0], [0.0, 0.0, 10.7304]], "positions": [[0.001142, 0.002503, 0.005775], [0.001142, 1.802209, 1.805481], [1.800847, 0.002503, 1.805481], [1.800847, 1.802209, 0.005775], [0.001142, 0.002503, 3.580368], [0.001142, 1.790568, 5.370975], [1.789206, 0.002503, 5.370975], [1.791915, 1.793276, 3.585966], [0.001142, 0.002503, 7.161582], [0.001142, 1.802209, 8.936469], [1.800847, 0.002503, 8.936469], [1.791915, 1.793276, 7.155984], [0.001142, 3.577096, 0.005775], [0.001142, 5.367703, 1.79384], [1.791915, 3.582694, 1.796548], [1.789206, 5.367703, 0.005775], [0.001142, 3.585089, 3.588361], [0.001142, 5.367703, 5.370975], [1.79067, 3.580389, 5.370975], [1.79067, 5.367703, 3.583661], [0.001142, 3.585089, 7.153589], [0.001142, 5.367703, 8.948111], [1.791915, 3.582694, 8.945402], [1.79067, 5.367703, 7.15829], [0.001142, 7.15831, 0.005775], [0.001142, 8.933197, 1.805481], [1.791915, 7.152712, 1.796548], [1.800847, 8.933197, 0.005775], [0.001142, 7.150317, 3.588361], [0.001142, 8.944839, 5.370975], [1.79067, 7.155018, 5.370975], [1.791915, 8.94213, 3.585966], [0.001142, 7.150317, 7.153589], [0.001142, 8.933197, 8.936469], [1.791915, 7.152712, 8.945402], [1.791915, 8.94213, 7.155984], [3.575735, 0.002503, 0.005775], [3.581333, 1.793276, 1.796548], [5.366342, 0.002503, 1.79384], [5.366342, 1.790568, 0.005775], [3.583727, 0.002503, 3.588361], [3.579027, 1.792032, 5.370975], [5.366342, 0.002503, 5.370975], [5.366342, 1.792032, 3.583661], [3.583727, 0.002503, 7.153589], [3.581333, 1.793276, 8.945402], [5.366342, 0.002503, 8.948111], [5.366342, 1.792032, 7.15829], [3.583727, 3.585089, 0.005775], [3.579027, 5.367703, 1.795304], [5.366342, 3.580389, 1.795304], [5.366342, 5.367703, 0.005775], [3.579199, 3.58056, 3.583832], [3.578828, 5.367703, 5.370975], [5.366342, 3.58019, 5.370975], [5.366342, 5.367703, 3.583462], [3.579199, 3.58056, 7.158118], [3.579027, 5.367703, 8.946646], [5.366342, 3.580389, 8.946646], [5.366342, 5.367703, 7.158488], [3.583727, 7.150317, 0.005775], [3.581333, 8.94213, 1.796548], [5.366342, 7.155018, 1.795304], [5.366342, 8.944839, 0.005775], [3.579199, 7.154846, 3.583832], [3.579027, 8.943374, 5.370975], [5.366342, 7.155216, 5.370975], [5.366342, 8.943374, 3.583661], [3.579199, 7.154846, 7.158118], [3.581333, 8.94213, 8.945402], [5.366342, 7.155018, 8.946646], [5.366342, 8.943374, 7.15829], [7.156948, 0.002503, 0.005775], [7.15135, 1.793276, 1.796548], [8.931836, 0.002503, 1.805481], [8.931836, 1.802209, 0.005775], [7.148956, 0.002503, 3.588361], [7.153656, 1.792032, 5.370975], [8.943477, 0.002503, 5.370975], [8.940768, 1.793276, 3.585966], [7.148956, 0.002503, 7.153589], [7.15135, 1.793276, 8.945402], [8.931836, 0.002503, 8.936469], [8.940768, 1.793276, 7.155984], [7.148956, 3.585089, 0.005775], [7.153656, 5.367703, 1.795304], [8.940768, 3.582694, 1.796548], [8.943477, 5.367703, 0.005775], [7.153484, 3.58056, 3.583832], [7.153855, 5.367703, 5.370975], [8.942013, 3.580389, 5.370975], [8.942013, 5.367703, 3.583661], [7.153484, 3.58056, 7.158118], [7.153656, 5.367703, 8.946646], [8.940768, 3.582694, 8.945402], [8.942013, 5.367703, 7.15829], [7.148956, 7.150317, 0.005775], [7.15135, 8.94213, 1.796548], [8.940768, 7.152712, 1.796548], [8.931836, 8.933197, 0.005775], [7.153484, 7.154846, 3.583832], [7.153656, 8.943374, 5.370975], [8.942013, 7.155018, 5.370975], [8.940768, 8.94213, 3.585966], [7.153484, 7.154846, 7.158118], [7.15135, 8.94213, 8.945402], [8.940768, 7.152712, 8.945402], [8.940768, 8.94213, 7.155984]]}, "relaxed_by_dft_angstrom": {"symbols": ["Mn", "Cu", "Cu", "Cu", "Cu", "Cu", "Cu", "Cu", "Cu", "Cu", "Cu", "Cu", "Cu", "Cu", "Cu", "Cu", "Cu", "Cu", "Cu", "Cu", "Cu", "Cu", "Cu", "Cu", "Cu", "Cu", "Cu", "Cu", "Cu", "Cu", "Cu", "Cu", "Cu", "Cu", "Cu", "Cu", "Cu", "Cu", "Cu", "Cu", "Cu", "Cu", "Cu", "Cu", "Cu", "Cu", "Cu", "Cu", "Cu", "Cu", "Cu", "Cu", "Cu", "Cu", "Cu", "Cu", "Cu", "Cu", "Cu", "Cu", "Cu", "Cu", "Cu", "Cu", "Cu", "Cu", "Cu", "Cu", "Cu", "Cu", "Cu", "Cu", "Cu", "Cu", "Cu", "Cu", "Cu", "Cu", "Cu", "Cu", "Cu", "Cu", "Cu", "Cu", "Cu", "Cu", "Cu", "Cu", "Cu", "Cu", "Cu", "Cu", "Cu", "Cu", "Cu", "Cu", "Cu", "Cu", "Cu", "Cu", "Cu", "Cu", "Cu", "Cu", "Cu", "Cu", "Cu", "Cu"], "cell": [[10.7304, 0.0, 0.0], [0.0, 10.7304, 0.0], [0.0, 0.0, 10.7304]], "positions": [[0.001142, 0.002503, 0.005775], [0.001142, 1.813199, 1.816471], [1.811837, 0.002503, 1.816471], [1.811837, 1.813199, 0.005775], [0.001142, 0.002503, 3.579382], [0.001142, 1.790455, 5.370975], [1.789093, 0.002503, 5.370975], [1.793968, 1.79533, 3.588854], [0.001142, 0.002503, 7.162568], [0.001142, 1.813199, 8.925479], [1.811837, 0.002503, 8.925479], [1.793968, 1.79533, 7.153096], [0.001142, 3.57611, 0.005775], [0.001142, 5.367703, 1.793727], [1.793968, 3.585582, 1.798602], [1.789093, 5.367703, 0.005775], [0.001142, 3.588484, 3.591756], [0.001142, 5.367703, 5.370975], [1.791838, 3.581643, 5.370975], [1.791838, 5.367703, 3.584915], [0.001142, 3.588484, 7.150194], [0.001142, 5.367703, 8.948223], [1.793968, 3.585582, 8.943348], [1.791838, 5.367703, 7.157035], [0.001142, 7.159296, 0.005775], [0.001142, 8.922207, 1.816471], [1.793968, 7.149824, 1.798602], [1.811837, 8.922207, 0.005775], [0.001142, 7.146922, 3.591756], [0.001142, 8.944951, 5.370975], [1.791838, 7.153763, 5.370975], [1.793968, 8.940076, 3.588854], [0.001142, 7.146922, 7.150194], [0.001142, 8.922207, 8.925479], [1.793968, 7.149824, 8.943348], [1.793968, 8.940076, 7.153096], [3.574749, 0.002503, 0.005775], [3.584221, 1.79533, 1.798602], [5.366342, 0.002503, 1.793727], [5.366342, 1.790455, 0.005775], [3.587123, 0.002503, 3.591756], [3.580282, 1.7932, 5.370975], [5.366342, 0.002503, 5.370975], [5.366342, 1.7932, 3.584915], [3.587123, 0.002503, 7.150194], [3.584221, 1.79533, 8.943348], [5.366342, 0.002503, 8.948223], [5.366342, 1.7932, 7.157035], [3.587123, 3.588484, 0.005775], [3.580282, 5.367703, 1.796472], [5.366342, 3.581643, 1.796472], [5.366342, 5.367703, 0.005775], [3.580263, 3.581624, 3.584896], [3.579705, 5.367703, 5.370975], [5.366342, 3.581066, 5.370975], [5.366342, 5.367703, 3.584338], [3.580263, 3.581624, 7.157054], [3.580282, 5.367703, 8.945478], [5.366342, 3.581643, 8.945478], [5.366342, 5.367703, 7.157612], [3.587123, 7.146922, 0.005775], [3.584221, 8.940076, 1.798602], [5.366342, 7.153763, 1.796472], [5.366342, 8.944951, 0.005775], [3.580263, 7.153782, 3.584896], [3.580282, 8.942206, 5.370975], [5.366342, 7.15434, 5.370975], [5.366342, 8.942206, 3.584915], [3.580263, 7.153782, 7.157054], [3.584221, 8.940076, 8.943348], [5.366342, 7.153763, 8.945478], [5.366342, 8.942206, 7.157035], [7.157935, 0.002503, 0.005775], [7.148462, 1.79533, 1.798602], [8.920846, 0.002503, 1.816471], [8.920846, 1.813199, 0.005775], [7.145561, 0.002503, 3.591756], [7.152401, 1.7932, 5.370975], [8.94359, 0.002503, 5.370975], [8.938715, 1.79533, 3.588854], [7.145561, 0.002503, 7.150194], [7.148462, 1.79533, 8.943348], [8.920846, 0.002503, 8.925479], [8.938715, 1.79533, 7.153096], [7.145561, 3.588484, 0.005775], [7.152401, 5.367703, 1.796472], [8.938715, 3.585582, 1.798602], [8.94359, 5.367703, 0.005775], [7.15242, 3.581624, 3.584896], [7.152978, 5.367703, 5.370975], [8.940845, 3.581643, 5.370975], [8.940845, 5.367703, 3.584915], [7.15242, 3.581624, 7.157054], [7.152401, 5.367703, 8.945478], [8.938715, 3.585582, 8.943348], [8.940845, 5.367703, 7.157035], [7.145561, 7.146922, 0.005775], [7.148462, 8.940076, 1.798602], [8.938715, 7.149824, 1.798602], [8.920846, 8.922207, 0.005775], [7.15242, 7.153782, 3.584896], [7.152401, 8.942206, 5.370975], [8.940845, 7.153763, 5.370975], [8.938715, 8.940076, 3.588854], [7.15242, 7.153782, 7.157054], [7.148462, 8.940076, 8.943348], [8.938715, 7.149824, 8.943348], [8.938715, 8.940076, 7.153096]]}}, {"cell": "clean Σ5(210) tilt boundary", "dft_version": "0.2.0", "k_mesh": [5, 4, 2], "energy_eV": -583541.2245810655, "stress_GPa": [[1.6863, 0.0022, -0.0422], [0.0022, 2.2322, -0.0148], [-0.0422, -0.0148, 0.4077]], "total_site_moment_bohr_magnetons": 0.0, "start_made_by": "relaxation in the learned potential PET-OMat", "start_angstrom": {"symbols": ["Cu", "Cu", "Cu", "Cu", "Cu", "Cu", "Cu", "Cu", "Cu", "Cu", "Cu", "Cu", "Cu", "Cu", "Cu", "Cu", "Cu", "Cu", "Cu", "Cu", "Cu", "Cu", "Cu", "Cu", "Cu", "Cu", "Cu", "Cu", "Cu", "Cu", "Cu", "Cu", "Cu", "Cu", "Cu", "Cu", "Cu", "Cu", "Cu", "Cu", "Cu", "Cu", "Cu", "Cu", "Cu", "Cu", "Cu", "Cu", "Cu", "Cu", "Cu", "Cu", "Cu", "Cu", "Cu", "Cu", "Cu", "Cu", "Cu", "Cu", "Cu", "Cu", "Cu", "Cu", "Cu", "Cu", "Cu", "Cu", "Cu", "Cu", "Cu", "Cu", "Cu", "Cu", "Cu", "Cu", "Cu", "Cu", "Cu", "Cu", "Cu", "Cu", "Cu", "Cu", "Cu", "Cu", "Cu", "Cu"], "cell": [[7.1536, 0.0, 0.0], [0.0, 7.997968, -0.0], [1.758593, 0.866447, 18.300013]], "positions": [[3.562939, 0.94351, 14.136372], [5.345896, 2.512504, 15.267033], [3.558247, 4.099285, 15.811182], [3.557075, 1.659672, 16.693875], [5.344671, 3.305756, 17.542357], [7.162472, 0.019972, 0.011272], [1.796867, 1.599619, 0.7802], [3.584463, 3.245703, 1.628682], [3.583291, 0.806091, 2.511375], [1.795642, 2.392871, 3.055524], [1.790199, 7.960849, 4.186185], [5.35631, 2.478692, 12.999108], [3.5673, 4.066663, 12.468196], [3.568505, 1.630725, 11.571535], [5.35801, 3.269943, 10.727348], [1.781552, 0.850951, 9.980081], [3.570769, 2.452688, 9.161279], [5.359986, 4.054424, 8.342476], [1.783528, 1.635432, 7.595209], [3.573033, 3.27465, 6.751022], [3.574239, 0.838712, 5.854361], [1.785228, 2.426683, 5.32345], [5.351339, 4.942494, 14.136372], [7.134296, 6.511488, 15.267033], [5.346647, 8.098268, 15.811182], [5.345475, 5.658656, 16.693875], [7.133071, 7.30474, 17.542357], [1.797272, 4.018956, 0.011272], [3.585267, 5.598603, 0.7802], [5.372863, 7.244687, 1.628682], [5.371691, 4.805074, 2.511375], [3.584042, 6.391855, 3.055524], [3.578599, 3.961865, 4.186185], [7.14471, 6.477676, 12.999108], [5.3557, 8.065647, 12.468196], [5.356905, 5.629709, 11.571535], [7.14641, 7.268927, 10.727348], [3.569952, 4.849935, 9.980081], [5.359169, 6.451671, 9.161279], [7.148386, 8.053408, 8.342476], [3.571928, 5.634416, 7.595209], [5.361433, 7.273634, 6.751022], [5.362639, 4.837696, 5.854361], [3.573628, 6.425667, 5.32345], [7.139739, 0.94351, 14.136372], [1.769096, 2.512504, 15.267033], [7.135047, 4.099285, 15.811182], [7.133875, 1.659672, 16.693875], [1.767871, 3.305756, 17.542357], [3.585672, 0.019972, 0.011272], [5.373667, 1.599619, 0.7802], [7.161263, 3.245703, 1.628682], [7.160091, 0.806091, 2.511375], [5.372442, 2.392871, 3.055524], [5.366999, 7.960849, 4.186185], [1.77951, 2.478692, 12.999108], [7.1441, 4.066663, 12.468196], [7.145305, 1.630725, 11.571535], [1.78121, 3.269943, 10.727348], [5.358352, 0.850951, 9.980081], [7.147569, 2.452688, 9.161279], [1.783186, 4.054424, 8.342476], [5.360328, 1.635432, 7.595209], [7.149833, 3.27465, 6.751022], [7.151039, 0.838712, 5.854361], [5.362028, 2.426683, 5.32345], [1.774539, 4.942494, 14.136372], [3.557496, 6.511488, 15.267033], [1.769847, 8.098268, 15.811182], [1.768675, 5.658656, 16.693875], [3.556271, 7.30474, 17.542357], [5.374072, 4.018956, 0.011272], [7.162067, 5.598603, 0.7802], [1.796063, 7.244687, 1.628682], [1.794891, 4.805074, 2.511375], [7.160842, 6.391855, 3.055524], [7.155399, 3.961865, 4.186185], [3.56791, 6.477676, 12.999108], [1.7789, 8.065647, 12.468196], [1.780105, 5.629709, 11.571535], [3.56961, 7.268927, 10.727348], [7.146752, 4.849935, 9.980081], [1.782369, 6.451671, 9.161279], [3.571586, 8.053408, 8.342476], [7.148728, 5.634416, 7.595209], [1.784633, 7.273634, 6.751022], [1.785839, 4.837696, 5.854361], [7.150428, 6.425667, 5.32345]]}, "relaxed_by_dft_angstrom": {"symbols": ["Cu", "Cu", "Cu", "Cu", "Cu", "Cu", "Cu", "Cu", "Cu", "Cu", "Cu", "Cu", "Cu", "Cu", "Cu", "Cu", "Cu", "Cu", "Cu", "Cu", "Cu", "Cu", "Cu", "Cu", "Cu", "Cu", "Cu", "Cu", "Cu", "Cu", "Cu", "Cu", "Cu", "Cu", "Cu", "Cu", "Cu", "Cu", "Cu", "Cu", "Cu", "Cu", "Cu", "Cu", "Cu", "Cu", "Cu", "Cu", "Cu", "Cu", "Cu", "Cu", "Cu", "Cu", "Cu", "Cu", "Cu", "Cu", "Cu", "Cu", "Cu", "Cu", "Cu", "Cu", "Cu", "Cu", "Cu", "Cu", "Cu", "Cu", "Cu", "Cu", "Cu", "Cu", "Cu", "Cu", "Cu", "Cu", "Cu", "Cu", "Cu", "Cu", "Cu", "Cu", "Cu", "Cu", "Cu", "Cu"], "cell": [[7.1536, 0.0, 0.0], [0.0, 7.997968, 0.0], [1.758593, 0.866447, 18.300013]], "positions": [[3.562939, 0.94351, 14.136372], [5.345896, 2.512504, 15.267033], [3.558247, 4.099284, 15.811182], [3.557075, 1.659672, 16.693875], [5.344671, 3.305756, 17.542357], [7.162473, 0.019972, 0.011272], [1.796867, 1.599619, 0.7802], [3.584463, 3.245703, 1.628682], [3.583291, 0.806091, 2.511375], [1.795642, 2.392871, 3.055524], [1.790199, 7.960849, 4.186185], [5.35631, 2.478692, 12.999108], [3.5673, 4.066663, 12.468196], [3.568505, 1.630725, 11.571535], [5.35801, 3.269943, 10.727348], [1.781552, 0.850951, 9.980081], [3.570769, 2.452687, 9.161279], [5.359986, 4.054424, 8.342476], [1.783528, 1.635432, 7.595209], [3.573033, 3.27465, 6.751022], [3.574239, 0.838712, 5.854361], [1.785228, 2.426683, 5.32345], [5.351339, 4.942494, 14.136372], [7.134296, 6.511488, 15.267033], [5.346647, 8.098268, 15.811182], [5.345475, 5.658656, 16.693875], [7.133071, 7.30474, 17.542357], [1.797273, 4.018956, 0.011272], [3.585267, 5.598603, 0.7802], [5.372863, 7.244687, 1.628682], [5.371691, 4.805075, 2.511375], [3.584042, 6.391855, 3.055524], [3.578599, 3.961865, 4.186185], [7.14471, 6.477676, 12.999108], [5.3557, 8.065647, 12.468196], [5.356905, 5.629709, 11.571535], [7.14641, 7.268927, 10.727348], [3.569952, 4.849935, 9.980081], [5.359169, 6.451672, 9.161279], [7.148386, 8.053408, 8.342476], [3.571928, 5.634416, 7.595209], [5.361433, 7.273634, 6.751022], [5.362639, 4.837696, 5.854361], [3.573628, 6.425667, 5.32345], [7.139739, 0.94351, 14.136372], [1.769096, 2.512504, 15.267033], [7.135047, 4.099284, 15.811182], [7.133875, 1.659672, 16.693875], [1.767871, 3.305756, 17.542357], [3.585673, 0.019972, 0.011272], [5.373667, 1.599619, 0.7802], [7.161263, 3.245703, 1.628682], [7.160091, 0.806091, 2.511375], [5.372442, 2.392871, 3.055524], [5.366999, 7.960849, 4.186185], [1.77951, 2.478692, 12.999108], [7.1441, 4.066663, 12.468196], [7.145305, 1.630725, 11.571535], [1.78121, 3.269943, 10.727348], [5.358352, 0.850951, 9.980081], [7.147569, 2.452687, 9.161279], [1.783186, 4.054424, 8.342476], [5.360328, 1.635432, 7.595209], [7.149833, 3.27465, 6.751022], [7.151039, 0.838712, 5.854361], [5.362028, 2.426683, 5.32345], [1.774539, 4.942494, 14.136372], [3.557496, 6.511488, 15.267033], [1.769847, 8.098268, 15.811182], [1.768675, 5.658656, 16.693875], [3.556271, 7.30474, 17.542357], [5.374073, 4.018956, 0.011272], [7.162067, 5.598603, 0.7802], [1.796063, 7.244687, 1.628682], [1.794891, 4.805075, 2.511375], [7.160842, 6.391855, 3.055524], [7.155399, 3.961865, 4.186185], [3.56791, 6.477676, 12.999108], [1.7789, 8.065647, 12.468196], [1.780105, 5.629709, 11.571535], [3.56961, 7.268927, 10.727348], [7.146752, 4.849935, 9.980081], [1.782369, 6.451672, 9.161279], [3.571586, 8.053408, 8.342476], [7.148728, 5.634416, 7.595209], [1.784633, 7.273634, 6.751022], [1.785839, 4.837696, 5.854361], [7.150428, 6.425667, 5.32345]]}}, {"cell": "Σ5(210) tilt boundary with one Mn", "site": "in place of one Cu, 0.0 Å from site 3, 12 neighbours at 2.64–2.74 Å and the next at 3.50, +4.1 µB", "energy_from_the_grain_eV": -0.346, "dft_version": "0.2.0", "k_mesh": [5, 4, 2], "energy_eV": -580814.2787059211, "stress_GPa": [[1.2201, 0.0035, -0.0634], [0.0035, 1.7738, 0.0298], [-0.0634, 0.0298, -0.4145]], "total_site_moment_bohr_magnetons": 4.29, "start_made_by": "relaxation in the learned potential PET-OMat", "start_angstrom": {"symbols": ["Cu", "Cu", "Cu", "Cu", "Cu", "Cu", "Cu", "Cu", "Cu", "Cu", "Cu", "Cu", "Cu", "Cu", "Cu", "Cu", "Cu", "Cu", "Cu", "Cu", "Cu", "Cu", "Cu", "Cu", "Cu", "Cu", "Cu", "Cu", "Cu", "Cu", "Cu", "Cu", "Cu", "Cu", "Cu", "Cu", "Cu", "Cu", "Cu", "Cu", "Cu", "Cu", "Cu", "Cu", "Cu", "Cu", "Cu", "Cu", "Cu", "Cu", "Cu", "Cu", "Cu", "Cu", "Cu", "Cu", "Cu", "Cu", "Cu", "Cu", "Cu", "Cu", "Cu", "Cu", "Cu", "Cu", "Cu", "Cu", "Cu", "Cu", "Cu", "Cu", "Cu", "Cu", "Cu", "Cu", "Mn", "Cu", "Cu", "Cu", "Cu", "Cu", "Cu", "Cu", "Cu", "Cu", "Cu", "Cu"], "cell": [[7.1536, 0.0, 0.0], [0.0, 7.997968, 0.0], [1.758593, 0.866447, 18.300013]], "positions": [[3.564771, 0.944603, 14.141172], [5.346319, 2.506579, 15.270774], [3.558043, 4.094408, 15.802386], [3.554737, 1.658695, 16.695052], [5.344832, 3.303491, 17.537203], [7.161937, 0.02207, 0.018254], [1.795501, 1.599951, 0.779038], [3.583885, 3.245134, 1.607443], [3.582235, 0.793549, 2.495334], [1.819749, 2.393753, 3.055295], [1.797409, 7.971279, 4.191768], [5.356353, 2.483438, 13.006598], [3.566865, 4.071327, 12.478725], [3.568499, 1.634073, 11.582739], [5.358658, 3.274569, 10.741464], [1.780475, 0.856, 9.993529], [3.57097, 2.455666, 9.179806], [5.360833, 4.058296, 8.366833], [1.782869, 1.639189, 7.610035], [3.573604, 3.276646, 6.784931], [3.574821, 0.827705, 5.882282], [1.812754, 2.427311, 5.337724], [5.3518, 4.943776, 14.138763], [7.133505, 6.510652, 15.270396], [5.345652, 8.09527, 15.816333], [5.345392, 5.656099, 16.690461], [7.137486, 7.306848, 17.542341], [1.796519, 4.01687, -0.004505], [3.584578, 5.606083, 0.767239], [5.374331, 7.247795, 1.629104], [5.359336, 4.808272, 2.477801], [3.582692, 6.391883, 3.057599], [3.577251, 3.98284, 4.191524], [7.14403, 6.48269, 13.004557], [5.355103, 8.070016, 12.476525], [5.35685, 5.635034, 11.580289], [7.146832, 7.275533, 10.736903], [3.570356, 4.855767, 9.994872], [5.362369, 6.459508, 9.173331], [7.148355, 8.06017, 8.348427], [3.572559, 5.646817, 7.618138], [5.364985, 7.280156, 6.760972], [5.349882, 4.844311, 5.898264], [3.573619, 6.428266, 5.330983], [7.138553, 0.942863, 14.142497], [1.769107, 2.505796, 15.267161], [7.13576, 4.095013, 15.802562], [7.136072, 1.657309, 16.694312], [1.767326, 3.303405, 17.534673], [3.585527, 0.02202, 0.00875], [5.374035, 1.59923, 0.778998], [7.160447, 3.239603, 1.617647], [7.159592, 0.824767, 2.528568], [5.346066, 2.392588, 3.054995], [5.360215, 7.969618, 4.191399], [1.779139, 2.483733, 13.004296], [7.144604, 4.071357, 12.477222], [7.145316, 1.63315, 11.585073], [1.780743, 3.27516, 10.7405], [5.359754, 0.855901, 9.993129], [7.147625, 2.45509, 9.180976], [1.783194, 4.058321, 8.366586], [5.361837, 1.639525, 7.609771], [7.150184, 3.272416, 6.772901], [7.151696, 0.859346, 5.846699], [5.336252, 2.428061, 5.337273], [1.774145, 4.946033, 14.140263], [3.55844, 6.508699, 15.27031], [1.770959, 8.094765, 15.80941], [1.768318, 5.657063, 16.691966], [3.551358, 7.306911, 17.542128], [5.374012, 4.017193, -0.003625], [7.161945, 5.596255, 0.779867], [1.793003, 7.248146, 1.628683], [1.805987, 4.808516, 2.475671], [7.16016, 6.400085, 3.055106], [7.155461, 3.949046, 4.193771], [3.567902, 6.483014, 13.004474], [1.779265, 8.069965, 12.479776], [1.780011, 5.634967, 11.580631], [3.569331, 7.274717, 10.735901], [7.146578, 4.856178, 9.992902], [1.779839, 6.459351, 9.173307], [3.571902, 8.06089, 8.355966], [7.148776, 5.638412, 7.607329], [1.781735, 7.280607, 6.761015], [1.799171, 4.843616, 5.89997], [7.151272, 6.432574, 5.332208]]}, "relaxed_by_dft_angstrom": {"symbols": ["Cu", "Cu", "Cu", "Cu", "Cu", "Cu", "Cu", "Cu", "Cu", "Cu", "Cu", "Cu", "Cu", "Cu", "Cu", "Cu", "Cu", "Cu", "Cu", "Cu", "Cu", "Cu", "Cu", "Cu", "Cu", "Cu", "Cu", "Cu", "Cu", "Cu", "Cu", "Cu", "Cu", "Cu", "Cu", "Cu", "Cu", "Cu", "Cu", "Cu", "Cu", "Cu", "Cu", "Cu", "Cu", "Cu", "Cu", "Cu", "Cu", "Cu", "Cu", "Cu", "Cu", "Cu", "Cu", "Cu", "Cu", "Cu", "Cu", "Cu", "Cu", "Cu", "Cu", "Cu", "Cu", "Cu", "Cu", "Cu", "Cu", "Cu", "Cu", "Cu", "Cu", "Cu", "Cu", "Cu", "Mn", "Cu", "Cu", "Cu", "Cu", "Cu", "Cu", "Cu", "Cu", "Cu", "Cu", "Cu"], "cell": [[7.1536, 0.0, 0.0], [0.0, 7.997968, 0.0], [1.758593, 0.866447, 18.300013]], "positions": [[3.563136, 0.933055, 14.140927], [5.346067, 2.497135, 15.266983], [3.558309, 4.087319, 15.811813], [3.554759, 1.654615, 16.691233], [5.344463, 3.300401, 17.531311], [7.161919, 0.025476, 0.017485], [1.795746, 1.60492, 0.775761], [3.583284, 3.251674, 1.595426], [3.582005, 0.793795, 2.47385], [1.837965, 2.398331, 3.054511], [1.800203, 7.976735, 4.191423], [5.355651, 2.477166, 13.008361], [3.567695, 4.065371, 12.467509], [3.569243, 1.63012, 11.587807], [5.358919, 3.271089, 10.744548], [1.780344, 0.85462, 9.998285], [3.571148, 2.45485, 9.185636], [5.362054, 4.059197, 8.374859], [1.783946, 1.642877, 7.615395], [3.573688, 3.280918, 6.796252], [3.574441, 0.821084, 5.901712], [1.830995, 2.424905, 5.341129], [5.350798, 4.934479, 14.137662], [7.135293, 6.50244, 15.266295], [5.346857, 8.087499, 15.824323], [5.34576, 5.65397, 16.684544], [7.138474, 7.30518, 17.539151], [1.795805, 4.017515, -0.013728], [3.584383, 5.614253, 0.759571], [5.37574, 7.254929, 1.625839], [5.353972, 4.818973, 2.439715], [3.583355, 6.39929, 3.057166], [3.578596, 4.003236, 4.191904], [7.145484, 6.476499, 13.004956], [5.355862, 8.063307, 12.470933], [5.357515, 5.633191, 11.583946], [7.146359, 7.273035, 10.736832], [3.570675, 4.855672, 9.999043], [5.363491, 6.460738, 9.17497], [7.148781, 8.063278, 8.347849], [3.572493, 5.654371, 7.625464], [5.366009, 7.283938, 6.7618], [5.345341, 4.848705, 5.933393], [3.573922, 6.426312, 5.330282], [7.139833, 0.934111, 14.141887], [1.769893, 2.498494, 15.263131], [7.135481, 4.087149, 15.80926], [7.13629, 1.655288, 16.691307], [1.767983, 3.298992, 17.528843], [3.585091, 0.023901, 0.003623], [5.373109, 1.605306, 0.7755], [7.160159, 3.238733, 1.608738], [7.159038, 0.842267, 2.520266], [5.326558, 2.398069, 3.054149], [5.356094, 7.97722, 4.191473], [1.780258, 2.476682, 13.005381], [7.144009, 4.064775, 12.469364], [7.144846, 1.629835, 11.590986], [1.780601, 3.271149, 10.743363], [5.360163, 0.85436, 9.998412], [7.147844, 2.453065, 9.187693], [1.781816, 4.059417, 8.375089], [5.36088, 1.642789, 7.615491], [7.150447, 3.267372, 6.781924], [7.151608, 0.870184, 5.855554], [5.317996, 2.424792, 5.340813], [1.775341, 4.934283, 14.137238], [3.557356, 6.501963, 15.266547], [1.770092, 8.089126, 15.823704], [1.76862, 5.653987, 16.686416], [3.550713, 7.305057, 17.539397], [5.374623, 4.017238, -0.015104], [7.161117, 5.600665, 0.77694], [1.791393, 7.254293, 1.625985], [1.810931, 4.819143, 2.44279], [7.159224, 6.417849, 3.053948], [7.15457, 3.949826, 4.19376], [3.567233, 6.476763, 13.004814], [1.779071, 8.063205, 12.468612], [1.779819, 5.631915, 11.582708], [3.569823, 7.271309, 10.736798], [7.146411, 4.855993, 9.998008], [1.778568, 6.460525, 9.174969], [3.571973, 8.063049, 8.359429], [7.14924, 5.641183, 7.609396], [1.780749, 7.284001, 6.761968], [1.80352, 4.848728, 5.933842], [7.150887, 6.443151, 5.333179]]}}, {"cell": "Σ5(210) tilt boundary with one Mn", "site": "in place of one Cu, 0.2 Å from site 2, 11 neighbours at 2.50–2.82 Å and the next at 3.13, +4.0 µB", "energy_from_the_grain_eV": -0.255, "dft_version": "0.2.0", "k_mesh": [5, 4, 2], "energy_eV": -580814.1965038137, "stress_GPa": [[1.2043, -0.0001, -0.0643], [-0.0001, 1.6344, 0.2766], [-0.0643, 0.2766, -0.0162]], "total_site_moment_bohr_magnetons": 4.19, "start_made_by": "relaxation in the learned potential PET-OMat", "start_angstrom": {"symbols": ["Cu", "Cu", "Cu", "Cu", "Cu", "Cu", "Cu", "Cu", "Cu", "Cu", "Cu", "Cu", "Cu", "Cu", "Cu", "Cu", "Cu", "Cu", "Cu", "Cu", "Cu", "Cu", "Cu", "Cu", "Cu", "Cu", "Cu", "Cu", "Cu", "Cu", "Cu", "Cu", "Cu", "Cu", "Cu", "Cu", "Cu", "Cu", "Cu", "Cu", "Cu", "Cu", "Cu", "Cu", "Cu", "Cu", "Cu", "Cu", "Cu", "Cu", "Cu", "Cu", "Mn", "Cu", "Cu", "Cu", "Cu", "Cu", "Cu", "Cu", "Cu", "Cu", "Cu", "Cu", "Cu", "Cu", "Cu", "Cu", "Cu", "Cu", "Cu", "Cu", "Cu", "Cu", "Cu", "Cu", "Cu", "Cu", "Cu", "Cu", "Cu", "Cu", "Cu", "Cu", "Cu", "Cu", "Cu", "Cu"], "cell": [[7.1536, 0.0, 0.0], [0.0, 7.997968, 0.0], [1.758593, 0.866447, 18.300013]], "positions": [[3.56238, 0.95644, 14.141983], [5.345544, 2.556035, 15.263237], [3.557071, 4.147092, 15.811832], [3.555702, 1.713781, 16.697242], [5.344269, 3.362335, 17.527814], [7.162097, 0.087296, 0.032091], [1.799097, 1.662567, 0.785421], [3.584056, 3.327354, 1.584657], [3.583268, 0.851215, 2.516244], [1.862527, 2.496331, 3.049091], [1.832829, 7.932828, 4.213984], [5.35576, 2.451028, 12.998897], [3.5671, 4.03815, 12.48326], [3.568508, 1.597683, 11.575096], [5.358002, 3.233758, 10.731453], [1.780757, 0.811166, 9.987304], [3.570812, 2.409215, 9.164145], [5.360993, 4.005288, 8.349126], [1.779881, 1.586979, 7.597978], [3.572588, 3.222195, 6.748363], [3.573871, 0.782319, 5.898078], [1.786162, 2.35765, 5.311823], [5.352273, 4.956787, 14.141154], [7.133281, 6.560742, 15.266541], [5.347008, 8.1481, 15.820651], [5.345255, 5.711688, 16.692364], [7.135426, 7.364842, 17.540935], [1.789812, 4.080556, 0.002583], [3.585282, 5.664149, 0.768859], [5.372297, 7.301258, 1.633188], [5.367958, 4.875001, 2.509348], [3.583155, 6.43517, 3.058154], [3.579125, 4.006146, 4.205116], [7.145441, 6.449907, 13.001392], [5.356413, 8.036727, 12.482675], [5.356584, 5.595922, 11.578759], [7.146373, 7.233185, 10.732801], [3.570246, 4.808143, 9.989792], [5.360488, 6.406085, 9.170362], [7.148353, 8.006842, 8.346927], [3.571974, 5.582117, 7.607995], [5.362872, 7.217093, 6.764177], [5.371849, 4.775875, 5.876181], [3.574317, 6.361578, 5.337045], [7.140957, 0.957929, 14.141731], [1.769053, 2.559998, 15.267271], [7.136203, 4.146643, 15.813122], [7.134893, 1.714147, 16.69767], [1.768247, 3.36018, 17.545411], [3.585629, 0.081309, 0.012663], [5.371281, 1.662869, 0.78571], [7.161101, 3.315737, 1.638124], [7.15898, 0.907711, 2.640543], [5.303863, 2.497242, 3.049527], [5.324796, 7.934398, 4.213602], [1.779628, 2.451613, 13.000876], [7.144264, 4.037563, 12.482431], [7.145416, 1.598154, 11.576053], [1.781591, 3.233489, 10.732103], [5.359433, 0.811011, 9.987514], [7.147779, 2.409044, 9.166281], [1.782619, 4.004802, 8.349218], [5.364446, 1.587568, 7.598616], [7.149927, 3.21286, 6.750753], [7.150835, 0.775365, 5.842475], [5.360168, 2.357961, 5.312583], [1.774547, 4.95745, 14.140854], [3.558598, 6.56126, 15.267186], [1.769526, 8.147924, 15.820218], [1.768688, 5.712466, 16.690356], [3.553546, 7.365056, 17.541484], [5.381432, 4.080125, 0.002444], [7.161904, 5.66546, 0.775838], [1.795698, 7.301628, 1.633631], [1.79814, 4.874581, 2.509009], [7.160511, 6.433311, 3.05953], [7.155833, 3.928048, 4.185561], [3.566911, 6.451495, 13.002101], [1.778398, 8.037854, 12.481177], [1.780456, 5.596093, 11.577056], [3.569794, 7.232568, 10.733528], [7.146909, 4.809118, 9.989395], [1.781434, 6.406412, 9.170115], [3.571666, 8.006758, 8.355964], [7.149242, 5.5823, 7.602282], [1.782882, 7.216514, 6.763732], [1.776407, 4.776421, 5.874642], [7.149514, 6.366626, 5.325227]]}, "relaxed_by_dft_angstrom": {"symbols": ["Cu", "Cu", "Cu", "Cu", "Cu", "Cu", "Cu", "Cu", "Cu", "Cu", "Cu", "Cu", "Cu", "Cu", "Cu", "Cu", "Cu", "Cu", "Cu", "Cu", "Cu", "Cu", "Cu", "Cu", "Cu", "Cu", "Cu", "Cu", "Cu", "Cu", "Cu", "Cu", "Cu", "Cu", "Cu", "Cu", "Cu", "Cu", "Cu", "Cu", "Cu", "Cu", "Cu", "Cu", "Cu", "Cu", "Cu", "Cu", "Cu", "Cu", "Cu", "Cu", "Mn", "Cu", "Cu", "Cu", "Cu", "Cu", "Cu", "Cu", "Cu", "Cu", "Cu", "Cu", "Cu", "Cu", "Cu", "Cu", "Cu", "Cu", "Cu", "Cu", "Cu", "Cu", "Cu", "Cu", "Cu", "Cu", "Cu", "Cu", "Cu", "Cu", "Cu", "Cu", "Cu", "Cu", "Cu", "Cu"], "cell": [[7.1536, 0.0, 0.0], [0.0, 7.997968, 0.0], [1.758593, 0.866447, 18.300013]], "positions": [[3.563626, 0.947194, 14.142516], [5.346811, 2.545484, 15.259062], [3.557859, 4.140182, 15.819091], [3.553914, 1.713631, 16.696566], [5.345037, 3.359885, 17.519973], [7.161941, 0.093358, 0.035191], [1.799196, 1.668062, 0.787204], [3.583471, 3.339105, 1.555681], [3.582688, 0.84818, 2.493929], [1.903566, 2.528034, 3.048261], [1.866337, 7.91037, 4.239886], [5.355056, 2.447788, 12.998227], [3.566651, 4.033172, 12.469972], [3.567932, 1.596483, 11.575704], [5.357664, 3.231116, 10.72927], [1.780534, 0.811754, 9.987482], [3.570595, 2.411064, 9.160831], [5.361552, 4.006569, 8.346531], [1.779131, 1.591793, 7.59636], [3.573022, 3.225946, 6.741263], [3.574677, 0.788064, 5.92098], [1.782714, 2.355018, 5.304642], [5.351548, 4.945385, 14.138585], [7.132119, 6.555015, 15.262736], [5.346767, 8.142429, 15.836601], [5.34595, 5.710653, 16.689243], [7.138841, 7.366386, 17.539277], [1.785324, 4.0826, -0.008421], [3.584668, 5.673308, 0.76122], [5.373662, 7.302153, 1.63514], [5.362765, 4.883634, 2.479043], [3.582552, 6.431814, 3.062641], [3.578851, 4.031426, 4.213245], [7.144538, 6.446078, 13.001127], [5.355411, 8.032969, 12.471957], [5.356852, 5.593716, 11.57975], [7.146268, 7.231602, 10.733052], [3.56991, 4.807603, 9.991984], [5.361389, 6.406955, 9.172938], [7.148695, 8.009949, 8.34675], [3.57212, 5.58419, 7.614249], [5.363404, 7.217251, 6.76953], [5.377648, 4.777968, 5.885416], [3.574878, 6.356496, 5.345953], [7.13944, 0.947241, 14.141377], [1.769464, 2.552973, 15.263882], [7.136402, 4.140675, 15.819076], [7.137452, 1.713261, 16.696117], [1.7678, 3.358622, 17.544599], [3.585602, 0.084695, 0.010167], [5.370413, 1.668019, 0.78695], [7.160691, 3.322136, 1.641457], [7.158704, 0.928867, 2.724211], [5.261768, 2.528812, 3.048413], [5.290027, 7.911452, 4.239117], [1.779937, 2.446903, 13.001366], [7.144827, 4.032535, 12.470075], [7.145578, 1.596485, 11.577527], [1.781366, 3.230842, 10.730105], [5.359393, 0.811624, 9.988404], [7.147802, 2.409789, 9.16492], [1.781923, 4.006499, 8.346514], [5.365413, 1.591941, 7.59749], [7.150543, 3.213293, 6.746637], [7.151136, 0.775498, 5.84569], [5.36526, 2.355677, 5.305713], [1.775046, 4.948581, 14.137901], [3.560505, 6.553929, 15.26356], [1.770289, 8.142646, 15.828788], [1.768502, 5.712129, 16.681852], [3.550755, 7.366584, 17.539351], [5.385523, 4.082585, -0.007347], [7.161519, 5.671523, 0.770883], [1.793694, 7.302101, 1.634868], [1.802686, 4.883319, 2.479208], [7.160075, 6.410677, 3.065094], [7.154849, 3.928327, 4.176715], [3.567402, 6.446463, 13.001859], [1.779194, 8.033089, 12.470825], [1.779926, 5.593965, 11.579279], [3.569717, 7.23077, 10.73382], [7.146816, 4.807993, 9.990462], [1.780416, 6.406958, 9.17293], [3.571542, 8.008963, 8.358506], [7.14924, 5.5858, 7.603857], [1.783355, 7.216798, 6.769307], [1.77146, 4.778069, 5.883851], [7.150616, 6.372736, 5.325709]]}}, {"cell": "Σ5(210) tilt boundary with one Mn", "site": "in place of one Cu, 0.0 Å from site 4, 12 neighbours at 2.49–2.66 Å and the next at 3.40, +3.8 µB", "energy_from_the_grain_eV": -0.084, "dft_version": "0.2.0", "k_mesh": [5, 4, 2], "energy_eV": -580814.0216109322, "stress_GPa": [[1.2339, 0.0012, -0.0601], [0.0012, 1.7084, 0.0033], [-0.0601, 0.0033, -0.2326]], "total_site_moment_bohr_magnetons": 4.13, "start_made_by": "relaxation in the learned potential PET-OMat", "start_angstrom": {"symbols": ["Cu", "Cu", "Cu", "Cu", "Cu", "Cu", "Cu", "Cu", "Cu", "Cu", "Cu", "Cu", "Cu", "Cu", "Cu", "Cu", "Cu", "Cu", "Cu", "Cu", "Cu", "Cu", "Cu", "Cu", "Cu", "Cu", "Cu", "Cu", "Cu", "Cu", "Cu", "Cu", "Cu", "Cu", "Cu", "Cu", "Cu", "Cu", "Cu", "Cu", "Cu", "Cu", "Cu", "Cu", "Cu", "Cu", "Cu", "Cu", "Cu", "Cu", "Cu", "Cu", "Cu", "Cu", "Cu", "Cu", "Cu", "Cu", "Cu", "Cu", "Cu", "Cu", "Cu", "Cu", "Cu", "Cu", "Cu", "Cu", "Cu", "Cu", "Cu", "Cu", "Cu", "Mn", "Cu", "Cu", "Cu", "Cu", "Cu", "Cu", "Cu", "Cu", "Cu", "Cu", "Cu", "Cu", "Cu", "Cu"], "cell": [[7.1536, 0.0, 0.0], [0.0, 7.997968, 0.0], [1.758593, 0.866447, 18.300013]], "positions": [[3.563594, 0.944755, 14.136686], [5.339383, 2.512738, 15.267228], [3.558708, 4.099953, 15.818959], [3.557397, 1.655022, 16.695915], [5.343401, 3.305252, 17.541405], [7.15549, 0.020782, 0.003149], [1.796848, 1.607643, 0.776521], [3.578801, 3.2351, 1.631484], [3.603003, 0.800823, 2.531826], [1.795732, 2.358951, 3.064095], [1.790097, 7.950697, 4.20705], [5.356753, 2.485269, 13.001304], [3.566938, 4.072207, 12.47335], [3.567866, 1.638189, 11.576524], [5.357704, 3.277837, 10.732231], [1.781243, 0.860399, 9.98514], [3.569826, 2.462825, 9.168272], [5.359691, 4.064491, 8.349785], [1.783411, 1.647341, 7.601735], [3.574046, 3.287584, 6.759032], [3.571411, 0.853043, 5.868319], [1.785307, 2.443417, 5.331791], [5.349259, 4.944708, 14.138389], [7.134364, 6.50805, 15.267449], [5.347388, 8.095288, 15.801739], [5.346619, 5.657638, 16.693823], [7.133496, 7.301986, 17.537301], [1.797422, 4.029557, 0.015405], [3.594282, 5.588532, 0.784134], [5.372894, 7.241244, 1.623505], [5.371608, 4.778898, 2.489797], [3.61952, 6.368505, 3.080432], [3.581318, 3.958814, 4.197089], [7.143692, 6.485839, 13.001658], [5.355653, 8.072998, 12.469167], [5.357476, 5.635896, 11.576804], [7.145647, 7.277342, 10.732699], [3.569893, 4.857977, 9.988895], [5.358865, 6.46014, 9.170225], [7.14711, 8.064268, 8.352235], [3.571463, 5.643552, 7.608382], [5.361307, 7.284774, 6.764864], [5.362753, 4.852526, 5.858402], [3.570294, 6.441048, 5.344632], [7.139905, 0.948068, 14.136154], [1.776598, 2.51258, 15.267376], [7.13522, 4.095378, 15.803974], [7.134201, 1.662618, 16.683253], [1.769537, 3.305229, 17.541401], [3.593108, 0.02083, 0.003683], [5.373847, 1.599986, 0.7843], [7.166537, 3.234964, 1.631903], [7.139939, 0.800919, 2.532673], [5.371874, 2.400599, 3.066488], [5.366944, 7.970807, 4.210633], [1.778379, 2.484997, 13.001563], [7.144109, 4.07364, 12.474938], [7.14534, 1.638508, 11.575025], [1.78069, 3.278131, 10.732655], [5.358294, 0.860858, 9.986093], [7.147929, 2.462889, 9.167464], [1.783052, 4.06437, 8.350323], [5.36015, 1.647707, 7.604456], [7.148508, 3.287774, 6.758887], [7.153623, 0.853236, 5.868265], [5.362104, 2.43607, 5.33334], [1.777106, 4.945634, 14.138749], [3.558162, 6.505556, 15.261007], [1.769639, 8.094906, 15.800667], [1.768021, 5.65747, 16.693397], [3.556437, 7.303822, 17.533261], [5.374406, 4.004672, 0.000295], [7.153086, 5.58809, 0.783965], [1.795645, 7.234122, 1.658746], [1.794859, 4.787116, 2.540464], [7.124758, 6.367905, 3.080384], [7.152901, 3.958866, 4.197015], [3.568, 6.484446, 12.995958], [1.778403, 8.072461, 12.469834], [1.778902, 5.635491, 11.578508], [3.569657, 7.278342, 10.731028], [7.146261, 4.857658, 9.989063], [1.782045, 6.459839, 9.174116], [3.572565, 8.064383, 8.351769], [7.148712, 5.643702, 7.60886], [1.784363, 7.284383, 6.773011], [1.785613, 4.849517, 5.863191], [7.153808, 6.441237, 5.344759]]}, "relaxed_by_dft_angstrom": {"symbols": ["Cu", "Cu", "Cu", "Cu", "Cu", "Cu", "Cu", "Cu", "Cu", "Cu", "Cu", "Cu", "Cu", "Cu", "Cu", "Cu", "Cu", "Cu", "Cu", "Cu", "Cu", "Cu", "Cu", "Cu", "Cu", "Cu", "Cu", "Cu", "Cu", "Cu", "Cu", "Cu", "Cu", "Cu", "Cu", "Cu", "Cu", "Cu", "Cu", "Cu", "Cu", "Cu", "Cu", "Cu", "Cu", "Cu", "Cu", "Cu", "Cu", "Cu", "Cu", "Cu", "Cu", "Cu", "Cu", "Cu", "Cu", "Cu", "Cu", "Cu", "Cu", "Cu", "Cu", "Cu", "Cu", "Cu", "Cu", "Cu", "Cu", "Cu", "Cu", "Cu", "Cu", "Mn", "Cu", "Cu", "Cu", "Cu", "Cu", "Cu", "Cu", "Cu", "Cu", "Cu", "Cu", "Cu", "Cu", "Cu"], "cell": [[7.1536, 0.0, 0.0], [0.0, 7.997968, 0.0], [1.758593, 0.866447, 18.300013]], "positions": [[3.563623, 0.936292, 14.135289], [5.33834, 2.508364, 15.262793], [3.558724, 4.097389, 15.829745], [3.557471, 1.656593, 16.692963], [5.344357, 3.308001, 17.537688], [7.146973, 0.027862, -0.009446], [1.796645, 1.623572, 0.767404], [3.577043, 3.234048, 1.632589], [3.622759, 0.809628, 2.533168], [1.795432, 2.344837, 3.065413], [1.78948, 7.961339, 4.227991], [5.355782, 2.479544, 13.000689], [3.567492, 4.066508, 12.459915], [3.568196, 1.6347, 11.577321], [5.35796, 3.273706, 10.730493], [1.780816, 0.859641, 9.987216], [3.570096, 2.462935, 9.168514], [5.359991, 4.06638, 8.348459], [1.783595, 1.651974, 7.603176], [3.572836, 3.292343, 6.759117], [3.572768, 0.85939, 5.884871], [1.785412, 2.448205, 5.33032], [5.348369, 4.935053, 14.135882], [7.134752, 6.501812, 15.25906], [5.348469, 8.090341, 15.809579], [5.346652, 5.658799, 16.687709], [7.133805, 7.30076, 17.529686], [1.797142, 4.038239, 0.01437], [3.60101, 5.586613, 0.779791], [5.373038, 7.240948, 1.619108], [5.371541, 4.777249, 2.466838], [3.637411, 6.360671, 3.091987], [3.581471, 3.963334, 4.197698], [7.144616, 6.479017, 12.998623], [5.35609, 8.067018, 12.458819], [5.35736, 5.631852, 11.578942], [7.146343, 7.273903, 10.731851], [3.570063, 4.856691, 9.989945], [5.359236, 6.46008, 9.173054], [7.147579, 8.065646, 8.352773], [3.571652, 5.647159, 7.612188], [5.360908, 7.286849, 6.768675], [5.362428, 4.859094, 5.869249], [3.568054, 6.447203, 5.34987], [7.139889, 0.939763, 14.133922], [1.778177, 2.508186, 15.262351], [7.135428, 4.092173, 15.812714], [7.134285, 1.66625, 16.675489], [1.76913, 3.308028, 17.537394], [3.601595, 0.027637, -0.008483], [5.373636, 1.60667, 0.786333], [7.167945, 3.233295, 1.632625], [7.119913, 0.809639, 2.535188], [5.37138, 2.415612, 3.074673], [5.366318, 7.974479, 4.222158], [1.7795, 2.47956, 13.000459], [7.143852, 4.066771, 12.464239], [7.145258, 1.635277, 11.577459], [1.780869, 3.27423, 10.731015], [5.358717, 0.85956, 9.987993], [7.147996, 2.462859, 9.167928], [1.782957, 4.06609, 8.349676], [5.36007, 1.651566, 7.60707], [7.149726, 3.292261, 6.75856], [7.151852, 0.859728, 5.884412], [5.361814, 2.441971, 5.337322], [1.777856, 4.934995, 14.135835], [3.558491, 6.500106, 15.251927], [1.769196, 8.090088, 15.807908], [1.768384, 5.658777, 16.686971], [3.556241, 7.303066, 17.520313], [5.374316, 4.00432, -0.006053], [7.145602, 5.586269, 0.779996], [1.795338, 7.243135, 1.666147], [1.794056, 4.7762, 2.538927], [7.10647, 6.36028, 3.092494], [7.151295, 3.963364, 4.197707], [3.567927, 6.479506, 12.99374], [1.778697, 8.066886, 12.459852], [1.779446, 5.631341, 11.57961], [3.569222, 7.274612, 10.730546], [7.146361, 4.856139, 9.991433], [1.782048, 6.459365, 9.175976], [3.572128, 8.065686, 8.353988], [7.149067, 5.646822, 7.61295], [1.784703, 7.287172, 6.7776], [1.78554, 4.854719, 5.871151], [7.15574, 6.447637, 5.350819]]}}, {"cell": "clean Σ9(221) tilt boundary", "dft_version": "0.2.0", "k_mesh": [4, 4, 2], "energy_eV": -636592.3994712739, "stress_GPa": [[0.9708, -0.0, -0.0], [-0.0, -0.3315, -0.0619], [-0.0, -0.0619, -0.0917]], "total_site_moment_bohr_magnetons": 0.0, "start_made_by": "relaxation in the learned potential PET-OMat", "start_angstrom": {"symbols": ["Cu", "Cu", "Cu", "Cu", "Cu", "Cu", "Cu", "Cu", "Cu", "Cu", "Cu", "Cu", "Cu", "Cu", "Cu", "Cu", "Cu", "Cu", "Cu", "Cu", "Cu", "Cu", "Cu", "Cu", "Cu", "Cu", "Cu", "Cu", "Cu", "Cu", "Cu", "Cu", "Cu", "Cu", "Cu", "Cu", "Cu", "Cu", "Cu", "Cu", "Cu", "Cu", "Cu", "Cu", "Cu", "Cu", "Cu", "Cu", "Cu", "Cu", "Cu", "Cu", "Cu", "Cu", "Cu", "Cu", "Cu", "Cu", "Cu", "Cu", "Cu", "Cu", "Cu", "Cu", "Cu", "Cu", "Cu", "Cu", "Cu", "Cu", "Cu", "Cu", "Cu", "Cu", "Cu", "Cu", "Cu", "Cu", "Cu", "Cu", "Cu", "Cu", "Cu", "Cu", "Cu", "Cu", "Cu", "Cu", "Cu", "Cu", "Cu", "Cu", "Cu", "Cu", "Cu", "Cu"], "cell": [[7.587539, -0.0, -0.0], [-0.0, 7.587539, -0.0], [-0.0, 2.402721, 19.598203]], "positions": [[5.68812, 9.375625, 15.15162], [6.95271, 3.921961, 15.783178], [5.68812, 6.052104, 16.300645], [6.95271, 8.132839, 16.919518], [5.68812, 2.650113, 17.546011], [6.95271, 4.77967, 18.116128], [5.68812, 6.873918, 18.711357], [6.95271, 8.972831, 19.317715], [0.629761, 1.107482, 0.306869], [1.894351, 3.206395, 0.913228], [0.629761, 5.300643, 1.508456], [1.894351, 7.430201, 2.078573], [0.629761, 1.947474, 2.705067], [1.894351, 4.02821, 3.323939], [0.629761, 6.158352, 3.841406], [1.894351, 0.704688, 4.472964], [6.95271, 7.332763, 14.467547], [6.95271, 3.095107, 13.490438], [5.68812, 5.159107, 13.942937], [0.629761, 6.926762, 12.363475], [6.95271, 8.973816, 11.868933], [0.629761, 3.618457, 11.425226], [6.95271, 5.651525, 10.679329], [0.629761, 7.741264, 10.023437], [6.95271, 2.33905, 9.601147], [0.629761, 4.428788, 8.945255], [6.95271, 6.461857, 8.199358], [0.629761, 1.106497, 7.755652], [6.95271, 3.153552, 7.26111], [1.894351, 4.921206, 5.681647], [0.629761, 6.985206, 6.134146], [0.629761, 2.74755, 5.157038], [0.629761, 9.375625, 15.15162], [1.894351, 3.921961, 15.783178], [0.629761, 6.052104, 16.300645], [1.894351, 8.132839, 16.919518], [0.629761, 2.650113, 17.546011], [1.894351, 4.77967, 18.116128], [0.629761, 6.873918, 18.711357], [1.894351, 8.972831, 19.317715], [3.15894, 1.107482, 0.306869], [4.42353, 3.206395, 0.913228], [3.15894, 5.300643, 1.508456], [4.42353, 7.430201, 2.078573], [3.15894, 1.947474, 2.705067], [4.42353, 4.02821, 3.323939], [3.15894, 6.158352, 3.841406], [4.42353, 0.704688, 4.472964], [1.894351, 7.332763, 14.467547], [1.894351, 3.095107, 13.490438], [0.629761, 5.159107, 13.942937], [3.15894, 6.926762, 12.363475], [1.894351, 8.973816, 11.868933], [3.15894, 3.618457, 11.425226], [1.894351, 5.651525, 10.679329], [3.15894, 7.741264, 10.023437], [1.894351, 2.33905, 9.601147], [3.15894, 4.428788, 8.945255], [1.894351, 6.461857, 8.199358], [3.15894, 1.106497, 7.755652], [1.894351, 3.153552, 7.26111], [4.42353, 4.921206, 5.681647], [3.15894, 6.985206, 6.134146], [3.15894, 2.74755, 5.157038], [3.15894, 9.375625, 15.15162], [4.42353, 3.921961, 15.783178], [3.15894, 6.052104, 16.300645], [4.42353, 8.132839, 16.919518], [3.15894, 2.650113, 17.546011], [4.42353, 4.77967, 18.116128], [3.15894, 6.873918, 18.711357], [4.42353, 8.972831, 19.317715], [5.68812, 1.107482, 0.306869], [6.95271, 3.206395, 0.913228], [5.68812, 5.300643, 1.508456], [6.95271, 7.430201, 2.078573], [5.68812, 1.947474, 2.705067], [6.95271, 4.02821, 3.323939], [5.68812, 6.158352, 3.841406], [6.95271, 0.704688, 4.472964], [4.42353, 7.332763, 14.467547], [4.42353, 3.095107, 13.490438], [3.15894, 5.159107, 13.942937], [5.68812, 6.926762, 12.363475], [4.42353, 8.973816, 11.868933], [5.68812, 3.618457, 11.425226], [4.42353, 5.651525, 10.679329], [5.68812, 7.741264, 10.023437], [4.42353, 2.33905, 9.601147], [5.68812, 4.428788, 8.945255], [4.42353, 6.461857, 8.199358], [5.68812, 1.106497, 7.755652], [4.42353, 3.153552, 7.26111], [6.95271, 4.921206, 5.681647], [5.68812, 6.985206, 6.134146], [5.68812, 2.74755, 5.157038]]}, "relaxed_by_dft_angstrom": {"symbols": ["Cu", "Cu", "Cu", "Cu", "Cu", "Cu", "Cu", "Cu", "Cu", "Cu", "Cu", "Cu", "Cu", "Cu", "Cu", "Cu", "Cu", "Cu", "Cu", "Cu", "Cu", "Cu", "Cu", "Cu", "Cu", "Cu", "Cu", "Cu", "Cu", "Cu", "Cu", "Cu", "Cu", "Cu", "Cu", "Cu", "Cu", "Cu", "Cu", "Cu", "Cu", "Cu", "Cu", "Cu", "Cu", "Cu", "Cu", "Cu", "Cu", "Cu", "Cu", "Cu", "Cu", "Cu", "Cu", "Cu", "Cu", "Cu", "Cu", "Cu", "Cu", "Cu", "Cu", "Cu", "Cu", "Cu", "Cu", "Cu", "Cu", "Cu", "Cu", "Cu", "Cu", "Cu", "Cu", "Cu", "Cu", "Cu", "Cu", "Cu", "Cu", "Cu", "Cu", "Cu", "Cu", "Cu", "Cu", "Cu", "Cu", "Cu", "Cu", "Cu", "Cu", "Cu", "Cu", "Cu"], "cell": [[7.587539, 0.0, 0.0], [0.0, 7.587539, 0.0], [0.0, 2.402721, 19.598203]], "positions": [[5.68812, 9.375625, 15.15162], [6.95271, 3.921961, 15.783178], [5.68812, 6.052104, 16.300645], [6.95271, 8.132839, 16.919518], [5.68812, 2.650113, 17.546011], [6.95271, 4.77967, 18.116128], [5.68812, 6.873918, 18.711357], [6.95271, 8.972831, 19.317715], [0.629761, 1.107482, 0.306869], [1.894351, 3.206395, 0.913228], [0.629761, 5.300643, 1.508456], [1.894351, 7.430201, 2.078573], [0.629761, 1.947474, 2.705067], [1.894351, 4.02821, 3.323939], [0.629761, 6.158352, 3.841406], [1.894351, 0.704688, 4.472964], [6.95271, 7.332763, 14.467547], [6.95271, 3.095107, 13.490438], [5.68812, 5.159107, 13.942937], [0.629761, 6.926762, 12.363475], [6.95271, 8.973816, 11.868933], [0.629761, 3.618457, 11.425226], [6.95271, 5.651525, 10.679329], [0.629761, 7.741264, 10.023437], [6.95271, 2.33905, 9.601147], [0.629761, 4.428788, 8.945255], [6.95271, 6.461857, 8.199358], [0.629761, 1.106497, 7.755652], [6.95271, 3.153552, 7.26111], [1.894351, 4.921206, 5.681647], [0.629761, 6.985206, 6.134146], [0.629761, 2.74755, 5.157038], [0.629761, 9.375625, 15.15162], [1.894351, 3.921961, 15.783178], [0.629761, 6.052104, 16.300645], [1.894351, 8.132839, 16.919518], [0.629761, 2.650113, 17.546011], [1.894351, 4.77967, 18.116128], [0.629761, 6.873918, 18.711357], [1.894351, 8.972831, 19.317715], [3.15894, 1.107482, 0.306869], [4.42353, 3.206395, 0.913228], [3.15894, 5.300643, 1.508456], [4.42353, 7.430201, 2.078573], [3.15894, 1.947474, 2.705067], [4.42353, 4.02821, 3.323939], [3.15894, 6.158352, 3.841406], [4.42353, 0.704688, 4.472964], [1.894351, 7.332763, 14.467547], [1.894351, 3.095107, 13.490438], [0.629761, 5.159107, 13.942937], [3.15894, 6.926762, 12.363475], [1.894351, 8.973816, 11.868933], [3.15894, 3.618457, 11.425226], [1.894351, 5.651525, 10.679329], [3.15894, 7.741264, 10.023437], [1.894351, 2.33905, 9.601147], [3.15894, 4.428788, 8.945255], [1.894351, 6.461857, 8.199358], [3.15894, 1.106497, 7.755652], [1.894351, 3.153552, 7.26111], [4.42353, 4.921206, 5.681647], [3.15894, 6.985206, 6.134146], [3.15894, 2.74755, 5.157038], [3.15894, 9.375625, 15.15162], [4.42353, 3.921961, 15.783178], [3.15894, 6.052104, 16.300645], [4.42353, 8.132839, 16.919518], [3.15894, 2.650113, 17.546011], [4.42353, 4.77967, 18.116128], [3.15894, 6.873918, 18.711357], [4.42353, 8.972831, 19.317715], [5.68812, 1.107482, 0.306869], [6.95271, 3.206395, 0.913228], [5.68812, 5.300643, 1.508456], [6.95271, 7.430201, 2.078573], [5.68812, 1.947474, 2.705067], [6.95271, 4.02821, 3.323939], [5.68812, 6.158352, 3.841406], [6.95271, 0.704688, 4.472964], [4.42353, 7.332763, 14.467547], [4.42353, 3.095107, 13.490438], [3.15894, 5.159107, 13.942937], [5.68812, 6.926762, 12.363475], [4.42353, 8.973816, 11.868933], [5.68812, 3.618457, 11.425226], [4.42353, 5.651525, 10.679329], [5.68812, 7.741264, 10.023437], [4.42353, 2.33905, 9.601147], [5.68812, 4.428788, 8.945255], [4.42353, 6.461857, 8.199358], [5.68812, 1.106497, 7.755652], [4.42353, 3.153552, 7.26111], [6.95271, 4.921206, 5.681647], [5.68812, 6.985206, 6.134146], [5.68812, 2.74755, 5.157038]]}}, {"cell": "Σ9(221) tilt boundary with one Mn", "site": "in place of one Cu, 0.2 Å from site 4, with like sites only 2.53 Å apart, 11 neighbours at 2.41–2.79 Å and the next at 3.30, +3.9 µB", "energy_from_the_grain_eV": -0.126, "dft_version": "0.2.0", "k_mesh": [4, 4, 2], "energy_eV": -633865.2405792433, "stress_GPa": [[0.5872, -0.0, -0.0], [-0.0, -0.8386, 0.0712], [-0.0, 0.0712, -0.6195]], "total_site_moment_bohr_magnetons": 4.21, "start_made_by": "relaxation in the learned potential PET-OMat", "start_angstrom": {"symbols": ["Cu", "Cu", "Cu", "Cu", "Cu", "Cu", "Cu", "Cu", "Cu", "Cu", "Cu", "Cu", "Cu", "Cu", "Cu", "Cu", "Cu", "Cu", "Cu", "Cu", "Cu", "Cu", "Cu", "Cu", "Cu", "Cu", "Cu", "Cu", "Cu", "Cu", "Cu", "Cu", "Cu", "Cu", "Cu", "Cu", "Cu", "Cu", "Cu", "Cu", "Cu", "Cu", "Cu", "Cu", "Cu", "Cu", "Cu", "Cu", "Cu", "Cu", "Cu", "Cu", "Cu", "Cu", "Cu", "Cu", "Cu", "Cu", "Cu", "Cu", "Cu", "Mn", "Cu", "Cu", "Cu", "Cu", "Cu", "Cu", "Cu", "Cu", "Cu", "Cu", "Cu", "Cu", "Cu", "Cu", "Cu", "Cu", "Cu", "Cu", "Cu", "Cu", "Cu", "Cu", "Cu", "Cu", "Cu", "Cu", "Cu", "Cu", "Cu", "Cu", "Cu", "Cu", "Cu", "Cu"], "cell": [[7.587539, 0.0, 0.0], [0.0, 7.587539, 0.0], [0.0, 2.402721, 19.598203]], "positions": [[5.688656, 9.380121, 15.15633], [6.954512, 3.92575, 15.790886], [5.688812, 6.064312, 16.303721], [6.953596, 8.140947, 16.91953], [5.689247, 2.658561, 17.551576], [6.953235, 4.792862, 18.115256], [5.688561, 6.888347, 18.713385], [6.953458, 8.982472, 19.318968], [0.630705, 1.123747, 0.300009], [1.896316, 3.225588, 0.90825], [0.630705, 5.312804, 1.510093], [1.895342, 7.44531, 2.070266], [0.630705, 1.974528, 2.686994], [1.897479, 4.047835, 3.331728], [0.630705, 6.173615, 3.835813], [1.888269, 0.726418, 4.438618], [6.954657, 7.340383, 14.457613], [6.953045, 3.09617, 13.497373], [5.690238, 5.157585, 13.966043], [0.630705, 6.896511, 12.35119], [6.955966, 8.955941, 11.893671], [0.630705, 3.611337, 11.435951], [6.952203, 5.627256, 10.65689], [0.630705, 7.72513, 10.027313], [6.955085, 2.338934, 9.624115], [0.630705, 4.404141, 8.931418], [6.957245, 6.438631, 8.184138], [0.630705, 1.106858, 7.782693], [6.945182, 3.135093, 7.248448], [1.880153, 4.949607, 5.699876], [0.630705, 7.034126, 6.120257], [0.630705, 2.76255, 5.148056], [0.630705, 9.379131, 15.154913], [1.894437, 3.92575, 15.790886], [0.630705, 6.062021, 16.297179], [1.895352, 8.140947, 16.91953], [0.630705, 2.657219, 17.548878], [1.895714, 4.792862, 18.115256], [0.630705, 6.886644, 18.708466], [1.895491, 8.982472, 19.318968], [3.160475, 1.122706, 0.306521], [4.424474, 3.22552, 0.90919], [3.16046, 5.314423, 1.516008], [4.424474, 7.442905, 2.07892], [3.161568, 1.971965, 2.693669], [4.424474, 4.052078, 3.345683], [3.160772, 6.17164, 3.857182], [4.424474, 0.724892, 4.451027], [1.894291, 7.340383, 14.457613], [1.895904, 3.09617, 13.497373], [0.630705, 5.157305, 13.951694], [3.157432, 6.88896, 12.362507], [1.892983, 8.955941, 11.893671], [3.15935, 3.611406, 11.435774], [1.896746, 5.627256, 10.65689], [3.157394, 7.723696, 10.059348], [1.893863, 2.338934, 9.624115], [3.172952, 4.412548, 8.913051], [1.891704, 6.438631, 8.184138], [3.13973, 1.079112, 7.83221], [1.903767, 3.135093, 7.248448], [4.424474, 4.947728, 5.837119], [3.14008, 7.061219, 6.1294], [3.157708, 2.758481, 5.151025], [3.160293, 9.380121, 15.15633], [4.424474, 3.926058, 15.794408], [3.160137, 6.064312, 16.303721], [4.424474, 8.142605, 16.922023], [3.159702, 2.658561, 17.551576], [4.424474, 4.792588, 18.116955], [3.160388, 6.888347, 18.713385], [4.424474, 8.984301, 19.322728], [5.688474, 1.122706, 0.306521], [6.952633, 3.225588, 0.90825], [5.688489, 5.314423, 1.516008], [6.953607, 7.44531, 2.070266], [5.687381, 1.971965, 2.693669], [6.95147, 4.047835, 3.331728], [5.688177, 6.17164, 3.857182], [6.96068, 0.726418, 4.438618], [4.424474, 7.340297, 14.460066], [4.424474, 3.104378, 13.500291], [3.158711, 5.157585, 13.966043], [5.691517, 6.88896, 12.362507], [4.424474, 8.949961, 11.919648], [5.689599, 3.611406, 11.435774], [4.424474, 5.628251, 10.663784], [5.691554, 7.723696, 10.059348], [4.424474, 2.323018, 9.65123], [5.675997, 4.412548, 8.913051], [4.424474, 6.472847, 8.195622], [5.709218, 1.079112, 7.83221], [4.424474, 3.035456, 7.282457], [6.968796, 4.949607, 5.699876], [5.708869, 7.061219, 6.1294], [5.691241, 2.758481, 5.151025]]}, "relaxed_by_dft_angstrom": {"symbols": ["Cu", "Cu", "Cu", "Cu", "Cu", "Cu", "Cu", "Cu", "Cu", "Cu", "Cu", "Cu", "Cu", "Cu", "Cu", "Cu", "Cu", "Cu", "Cu", "Cu", "Cu", "Cu", "Cu", "Cu", "Cu", "Cu", "Cu", "Cu", "Cu", "Cu", "Cu", "Cu", "Cu", "Cu", "Cu", "Cu", "Cu", "Cu", "Cu", "Cu", "Cu", "Cu", "Cu", "Cu", "Cu", "Cu", "Cu", "Cu", "Cu", "Cu", "Cu", "Cu", "Cu", "Cu", "Cu", "Cu", "Cu", "Cu", "Cu", "Cu", "Cu", "Mn", "Cu", "Cu", "Cu", "Cu", "Cu", "Cu", "Cu", "Cu", "Cu", "Cu", "Cu", "Cu", "Cu", "Cu", "Cu", "Cu", "Cu", "Cu", "Cu", "Cu", "Cu", "Cu", "Cu", "Cu", "Cu", "Cu", "Cu", "Cu", "Cu", "Cu", "Cu", "Cu", "Cu", "Cu"], "cell": [[7.587539, 0.0, 0.0], [0.0, 7.587539, 0.0], [0.0, 2.402721, 19.598203]], "positions": [[5.688728, 9.385753, 15.152127], [6.955196, 3.926025, 15.790524], [5.688926, 6.064889, 16.308568], [6.953362, 8.145147, 16.916686], [5.689526, 2.658247, 17.547299], [6.952969, 4.792698, 18.11746], [5.688368, 6.889068, 18.710119], [6.952916, 8.982289, 19.317278], [0.630705, 1.119362, 0.296331], [1.895928, 3.223441, 0.907107], [0.630705, 5.310348, 1.503835], [1.895874, 7.442595, 2.067202], [0.630705, 1.971556, 2.680126], [1.897846, 4.047095, 3.325556], [0.630705, 6.17504, 3.831253], [1.886358, 0.721425, 4.426438], [6.955341, 7.339446, 14.465301], [6.95436, 3.107621, 13.493073], [5.690063, 5.163417, 13.981384], [0.630705, 6.897129, 12.350138], [6.956256, 8.961071, 11.892872], [0.630705, 3.61202, 11.424597], [6.952334, 5.627399, 10.648444], [0.630705, 7.731839, 10.031609], [6.955642, 2.342831, 9.623321], [0.630705, 4.401701, 8.923185], [6.95736, 6.441378, 8.194597], [0.630705, 1.106861, 7.788925], [6.940991, 3.131428, 7.240281], [1.865908, 4.947634, 5.684564], [0.630705, 7.035324, 6.122077], [0.630705, 2.759393, 5.137228], [0.630705, 9.38495, 15.152976], [1.893753, 3.926025, 15.790524], [0.630705, 6.062474, 16.301633], [1.895587, 8.145147, 16.916686], [0.630705, 2.657002, 17.545417], [1.89598, 4.792698, 18.11746], [0.630705, 6.887082, 18.704434], [1.896032, 8.982289, 19.317278], [3.161072, 1.119294, 0.302783], [4.424474, 3.22368, 0.9085], [3.160702, 5.311678, 1.512899], [4.424474, 7.437972, 2.079138], [3.162312, 1.968085, 2.687221], [4.424474, 4.05105, 3.340423], [3.159665, 6.171474, 3.859784], [4.424474, 0.720451, 4.443477], [1.893607, 7.339446, 14.465301], [1.894589, 3.107621, 13.493073], [0.630705, 5.165772, 13.963976], [3.155875, 6.885774, 12.36727], [1.892692, 8.961071, 11.892872], [3.158206, 3.611971, 11.427417], [1.896615, 5.627399, 10.648444], [3.156978, 7.725956, 10.076865], [1.893307, 2.342831, 9.623321], [3.176816, 4.409864, 8.903724], [1.891589, 6.441378, 8.194597], [3.130254, 1.067828, 7.858813], [1.907957, 3.131428, 7.240281], [4.424474, 4.947089, 5.891927], [3.130027, 7.080691, 6.133045], [3.154552, 2.75351, 5.137278], [3.16022, 9.385753, 15.152127], [4.424474, 3.925503, 15.794444], [3.160023, 6.064889, 16.308568], [4.424474, 8.147414, 16.919395], [3.159423, 2.658247, 17.547299], [4.424474, 4.79237, 18.11821], [3.16058, 6.889068, 18.710119], [4.424474, 8.984374, 19.321633], [5.687876, 1.119294, 0.302783], [6.953021, 3.223441, 0.907107], [5.688247, 5.311678, 1.512899], [6.953075, 7.442595, 2.067202], [5.686637, 1.968085, 2.687221], [6.951103, 4.047095, 3.325556], [5.689284, 6.171474, 3.859784], [6.962591, 0.721425, 4.426438], [4.424474, 7.339074, 14.468472], [4.424474, 3.117105, 13.496405], [3.158886, 5.163417, 13.981384], [5.693074, 6.885774, 12.36727], [4.424474, 8.951983, 11.928004], [5.690743, 3.611971, 11.427417], [4.424474, 5.626942, 10.660476], [5.691971, 7.725956, 10.076865], [4.424474, 2.320072, 9.66126], [5.672133, 4.409864, 8.903724], [4.424474, 6.487817, 8.215137], [5.718695, 1.067828, 7.858813], [4.424474, 2.984306, 7.289579], [6.983041, 4.947634, 5.684564], [5.718922, 7.080691, 6.133045], [5.694396, 2.75351, 5.137278]]}}, {"cell": "Σ9(221) tilt boundary with one Mn", "site": "in place of one Cu, 0.1 Å from site 6, with like sites only 2.53 Å apart, 12 neighbours at 2.52–2.88 Å and the next at 3.28, +3.9 µB", "energy_from_the_grain_eV": -0.09, "dft_version": "0.2.0", "k_mesh": [4, 4, 2], "energy_eV": -633865.2006096873, "stress_GPa": [[0.5032, -0.0, -0.0], [-0.0, -0.696, 0.1112], [-0.0, 0.1112, -0.808]], "total_site_moment_bohr_magnetons": 4.3, "start_made_by": "relaxation in the learned potential PET-OMat", "start_angstrom": {"symbols": ["Cu", "Cu", "Cu", "Cu", "Cu", "Cu", "Cu", "Cu", "Cu", "Cu", "Cu", "Cu", "Cu", "Cu", "Cu", "Cu", "Cu", "Cu", "Cu", "Cu", "Cu", "Cu", "Cu", "Cu", "Cu", "Cu", "Cu", "Cu", "Cu", "Cu", "Cu", "Cu", "Cu", "Cu", "Cu", "Cu", "Cu", "Cu", "Cu", "Cu", "Cu", "Cu", "Cu", "Cu", "Cu", "Cu", "Cu", "Cu", "Cu", "Cu", "Cu", "Cu", "Cu", "Cu", "Cu", "Cu", "Cu", "Cu", "Cu", "Cu", "Cu", "Cu", "Cu", "Cu", "Cu", "Cu", "Cu", "Cu", "Cu", "Cu", "Cu", "Cu", "Cu", "Cu", "Cu", "Cu", "Cu", "Cu", "Cu", "Cu", "Cu", "Cu", "Cu", "Cu", "Cu", "Mn", "Cu", "Cu", "Cu", "Cu", "Cu", "Cu", "Cu", "Cu", "Cu", "Cu"], "cell": [[7.587539, 0.0, 0.0], [0.0, 7.587539, 0.0], [0.0, 2.402721, 19.598203]], "positions": [[5.689064, 9.35797, 15.179617], [6.955596, 3.914746, 15.803174], [5.689064, 6.048449, 16.309492], [6.954379, 8.120728, 16.935633], [5.689064, 2.643093, 17.559991], [6.953518, 4.777378, 18.125477], [5.689064, 6.869366, 18.723909], [6.954012, 8.968047, 19.328174], [0.630652, 1.106491, 0.313808], [1.895295, 3.204573, 0.920848], [0.630914, 5.298276, 1.516083], [1.895295, 7.431023, 2.083791], [0.630659, 1.949918, 2.709071], [1.895295, 4.029398, 3.331452], [0.630549, 6.161125, 3.843099], [1.895295, 0.710958, 4.472804], [6.953024, 7.324568, 14.466843], [6.965184, 3.062948, 13.52872], [5.689064, 5.139078, 13.960327], [0.634541, 6.922349, 12.361795], [6.953443, 8.974485, 11.871657], [0.63807, 3.64505, 11.448229], [6.969152, 5.704493, 10.638289], [0.63955, 7.776442, 10.01527], [6.954687, 2.360525, 9.60261], [0.62936, 4.444513, 8.941582], [6.955147, 6.491088, 8.190708], [0.634225, 1.124589, 7.743578], [6.955092, 3.168157, 7.259882], [1.895295, 4.930288, 5.681967], [0.632161, 6.994711, 6.130338], [0.630492, 2.750984, 5.162462], [0.637203, 9.355281, 15.183653], [1.895295, 3.916064, 15.792635], [0.63028, 6.045027, 16.301922], [1.895295, 8.115669, 16.94239], [0.63143, 2.64387, 17.559796], [1.895295, 4.776751, 18.123238], [0.629775, 6.866692, 18.723179], [1.895295, 8.968443, 19.328647], [3.159937, 1.106491, 0.313808], [4.424744, 3.204297, 0.921125], [3.159676, 5.298276, 1.516083], [4.424484, 7.430692, 2.082853], [3.15993, 1.949918, 2.709071], [4.424571, 4.029121, 3.331015], [3.16004, 6.161125, 3.843099], [4.424014, 0.709727, 4.470828], [1.895295, 7.319774, 14.470479], [1.895295, 3.072068, 13.513619], [0.628291, 5.146463, 13.938092], [3.156048, 6.922349, 12.361795], [1.895295, 8.97859, 11.868505], [3.152519, 3.64505, 11.448229], [1.895295, 5.67392, 10.664814], [3.151039, 7.776442, 10.01527], [1.895295, 2.366793, 9.603074], [3.161229, 4.444513, 8.941582], [1.895295, 6.477778, 8.194962], [3.156364, 1.124589, 7.743578], [1.895295, 3.170679, 7.262076], [4.425219, 4.932096, 5.683339], [3.158428, 6.994711, 6.130338], [3.160097, 2.750984, 5.162462], [3.153386, 9.355281, 15.183653], [4.422532, 3.914746, 15.803174], [3.16031, 6.045027, 16.301922], [4.423749, 8.120728, 16.935633], [3.159159, 2.64387, 17.559796], [4.42461, 4.777378, 18.125477], [3.160815, 6.866692, 18.723179], [4.424116, 8.968047, 19.328174], [5.689064, 1.105924, 0.313671], [6.953384, 3.204297, 0.921125], [5.689064, 5.29866, 1.516816], [6.953645, 7.430692, 2.082853], [5.689064, 1.949812, 2.709375], [6.953557, 4.029121, 3.331015], [5.689064, 6.161407, 3.843449], [6.954114, 0.709727, 4.470828], [4.425104, 7.324568, 14.466843], [4.412945, 3.062948, 13.52872], [3.162299, 5.146463, 13.938092], [5.689064, 6.899626, 12.359722], [4.424685, 8.974485, 11.871657], [5.689064, 3.697542, 11.465945], [4.408976, 5.704493, 10.638289], [5.689064, 7.777624, 10.020861], [4.423442, 2.360525, 9.60261], [5.689064, 4.4541, 8.928331], [4.422982, 6.491088, 8.190708], [5.689064, 1.125987, 7.745196], [4.423036, 3.168157, 7.259882], [6.952909, 4.932096, 5.683339], [5.689064, 6.99737, 6.129873], [5.689064, 2.750555, 5.162375]]}, "relaxed_by_dft_angstrom": {"symbols": ["Cu", "Cu", "Cu", "Cu", "Cu", "Cu", "Cu", "Cu", "Cu", "Cu", "Cu", "Cu", "Cu", "Cu", "Cu", "Cu", "Cu", "Cu", "Cu", "Cu", "Cu", "Cu", "Cu", "Cu", "Cu", "Cu", "Cu", "Cu", "Cu", "Cu", "Cu", "Cu", "Cu", "Cu", "Cu", "Cu", "Cu", "Cu", "Cu", "Cu", "Cu", "Cu", "Cu", "Cu", "Cu", "Cu", "Cu", "Cu", "Cu", "Cu", "Cu", "Cu", "Cu", "Cu", "Cu", "Cu", "Cu", "Cu", "Cu", "Cu", "Cu", "Cu", "Cu", "Cu", "Cu", "Cu", "Cu", "Cu", "Cu", "Cu", "Cu", "Cu", "Cu", "Cu", "Cu", "Cu", "Cu", "Cu", "Cu", "Cu", "Cu", "Cu", "Cu", "Cu", "Cu", "Mn", "Cu", "Cu", "Cu", "Cu", "Cu", "Cu", "Cu", "Cu", "Cu", "Cu"], "cell": [[7.587539, 0.0, 0.0], [0.0, 7.587539, 0.0], [0.0, 2.402721, 19.598203]], "positions": [[5.689064, 9.360246, 15.185904], [6.955998, 3.912259, 15.809151], [5.689064, 6.049503, 16.317932], [6.954333, 8.123146, 16.939467], [5.689064, 2.642492, 17.56257], [6.953277, 4.777923, 18.131372], [5.689064, 6.870665, 18.7255], [6.954249, 8.969241, 19.332193], [0.630718, 1.103763, 0.314139], [1.895295, 3.202374, 0.922387], [0.631294, 5.29624, 1.513183], [1.895295, 7.429212, 2.086255], [0.630922, 1.945518, 2.708636], [1.895295, 4.029053, 3.326242], [0.630537, 6.159963, 3.843025], [1.895295, 0.705124, 4.472705], [6.952081, 7.322977, 14.473459], [6.975171, 3.059175, 13.538202], [5.689064, 5.140226, 13.987499], [0.635736, 6.917875, 12.362804], [6.956219, 8.97114, 11.872251], [0.649847, 3.647067, 11.437854], [6.977842, 5.723781, 10.614084], [0.641661, 7.789242, 10.017966], [6.958078, 2.361121, 9.594298], [0.628852, 4.443048, 8.934689], [6.955141, 6.501488, 8.194787], [0.634629, 1.120205, 7.74396], [6.955125, 3.162098, 7.25175], [1.895295, 4.92381, 5.670743], [0.632649, 6.985388, 6.132018], [0.63057, 2.753803, 5.149698], [0.63902, 9.354193, 15.19155], [1.895295, 3.914624, 15.794614], [0.629404, 6.04439, 16.306342], [1.895295, 8.115855, 16.946231], [0.632157, 2.642981, 17.560951], [1.895295, 4.777919, 18.126526], [0.629332, 6.866742, 18.722741], [1.895295, 8.968523, 19.331494], [3.159872, 1.103763, 0.314139], [4.425107, 3.202115, 0.923735], [3.159295, 5.29624, 1.513183], [4.424297, 7.429139, 2.087009], [3.159668, 1.945518, 2.708636], [4.424466, 4.029548, 3.325044], [3.160052, 6.159963, 3.843025], [4.42352, 0.70555, 4.472339], [1.895295, 7.315433, 14.478321], [1.895295, 3.076704, 13.514309], [0.626766, 5.149268, 13.95247], [3.154853, 6.917875, 12.362804], [1.895295, 8.981724, 11.866035], [3.140743, 3.647067, 11.437854], [1.895295, 5.681643, 10.652405], [3.148929, 7.789242, 10.017966], [1.895295, 2.368296, 9.595955], [3.161737, 4.443048, 8.934689], [1.895295, 6.484197, 8.204382], [3.15596, 1.120205, 7.74396], [1.895295, 3.164539, 7.25516], [4.425431, 4.926051, 5.671575], [3.15794, 6.985388, 6.132018], [3.160019, 2.753803, 5.149698], [3.151569, 9.354193, 15.19155], [4.42213, 3.912259, 15.809151], [3.161185, 6.04439, 16.306342], [4.423796, 8.123146, 16.939467], [3.158432, 2.642981, 17.560951], [4.424852, 4.777923, 18.131372], [3.161257, 6.866742, 18.722741], [4.423879, 8.969241, 19.332193], [5.689064, 1.102919, 0.315537], [6.953021, 3.202115, 0.923735], [5.689064, 5.297379, 1.515438], [6.953832, 7.429139, 2.087009], [5.689064, 1.944923, 2.710116], [6.953663, 4.029548, 3.325044], [5.689064, 6.161334, 3.844356], [6.954608, 0.70555, 4.472339], [4.426048, 7.322977, 14.473459], [4.402958, 3.059175, 13.538202], [3.163824, 5.149268, 13.95247], [5.689064, 6.886995, 12.357803], [4.42191, 8.97114, 11.872251], [5.689064, 3.723324, 11.475435], [4.400286, 5.723781, 10.614084], [5.689064, 7.788674, 10.023057], [4.42005, 2.361121, 9.594298], [5.689064, 4.460176, 8.910348], [4.422987, 6.501488, 8.194787], [5.689064, 1.12392, 7.74765], [4.423003, 3.162098, 7.25175], [6.952698, 4.926051, 5.671575], [5.689064, 6.989923, 6.131656], [5.689064, 2.754479, 5.148774]]}}, {"cell": "Σ9(221) tilt boundary with one Mn", "site": "in place of one Cu, 0.0 Å from site 11, with like sites only 2.51 Å apart, 12 neighbours at 2.55–2.60 Å and the next at 3.49, +3.9 µB", "energy_from_the_grain_eV": -0.043, "dft_version": "0.2.0", "k_mesh": [4, 4, 2], "energy_eV": -633865.1575556751, "stress_GPa": [[0.5169, -0.0, -0.0], [-0.0, -0.8381, -0.1681], [-0.0, -0.1681, -0.6353]], "total_site_moment_bohr_magnetons": 4.21, "start_made_by": "relaxation in the learned potential PET-OMat", "start_angstrom": {"symbols": ["Cu", "Cu", "Cu", "Cu", "Cu", "Cu", "Cu", "Cu", "Cu", "Cu", "Cu", "Cu", "Cu", "Cu", "Cu", "Cu", "Cu", "Cu", "Cu", "Cu", "Cu", "Cu", "Cu", "Cu", "Cu", "Cu", "Cu", "Cu", "Cu", "Cu", "Cu", "Cu", "Cu", "Cu", "Mn", "Cu", "Cu", "Cu", "Cu", "Cu", "Cu", "Cu", "Cu", "Cu", "Cu", "Cu", "Cu", "Cu", "Cu", "Cu", "Cu", "Cu", "Cu", "Cu", "Cu", "Cu", "Cu", "Cu", "Cu", "Cu", "Cu", "Cu", "Cu", "Cu", "Cu", "Cu", "Cu", "Cu", "Cu", "Cu", "Cu", "Cu", "Cu", "Cu", "Cu", "Cu", "Cu", "Cu", "Cu", "Cu", "Cu", "Cu", "Cu", "Cu", "Cu", "Cu", "Cu", "Cu", "Cu", "Cu", "Cu", "Cu", "Cu", "Cu", "Cu", "Cu"], "cell": [[7.587539, 0.0, 0.0], [0.0, 7.587539, 0.0], [0.0, 2.402721, 19.598203]], "positions": [[5.681507, 9.377686, 15.160977], [6.946756, 3.914411, 15.783837], [5.681332, 6.063033, 16.30385], [6.944965, 8.154661, 16.93195], [5.683723, 2.664767, 17.561176], [6.948635, 4.784441, 18.12777], [5.691364, 6.883152, 18.719456], [6.954035, 8.984308, 19.330186], [0.630705, 1.117263, 0.319835], [1.895538, 3.21462, 0.9238], [0.630705, 5.309393, 1.523715], [1.895354, 7.436759, 2.089353], [0.630705, 1.954596, 2.714323], [1.895287, 4.035022, 3.332692], [0.630705, 6.164905, 3.852618], [1.895352, 0.710608, 4.480626], [6.946773, 7.357094, 14.444544], [6.951929, 3.080991, 13.493448], [5.693513, 5.160652, 13.95078], [0.630705, 6.930466, 12.35342], [6.949753, 8.97069, 11.864384], [0.630705, 3.614095, 11.427523], [6.955053, 5.647533, 10.677066], [0.630705, 7.741015, 10.020637], [6.953288, 2.339692, 9.601764], [0.630705, 4.427314, 8.943781], [6.953301, 6.459932, 8.200524], [0.630705, 1.108139, 7.758269], [6.953615, 3.152311, 7.262301], [1.895296, 4.926372, 5.691006], [0.630705, 6.989789, 6.139987], [0.630705, 2.752943, 5.161124], [0.630705, 9.376062, 15.164435], [1.902193, 3.914411, 15.783837], [0.630705, 6.064599, 16.276776], [1.903984, 8.154661, 16.93195], [0.630705, 2.664839, 17.557361], [1.900314, 4.784441, 18.12777], [0.630705, 6.88653, 18.726808], [1.894913, 8.984308, 19.330186], [3.162687, 1.113406, 0.32337], [4.424474, 3.214501, 0.922307], [3.159645, 5.307294, 1.517377], [4.424474, 7.433747, 2.093882], [3.159781, 1.954947, 2.714354], [4.424474, 4.035299, 3.333595], [3.159492, 6.16223, 3.851064], [4.424474, 0.711247, 4.480443], [1.902176, 7.357094, 14.444544], [1.89702, 3.080991, 13.493448], [0.630705, 5.149338, 13.907399], [3.164907, 6.915363, 12.354732], [1.899196, 8.97069, 11.864384], [3.159424, 3.619665, 11.431598], [1.893896, 5.647533, 10.677066], [3.160404, 7.739607, 10.023993], [1.89566, 2.339692, 9.601764], [3.159017, 4.426013, 8.944065], [1.895648, 6.459932, 8.200524], [3.160134, 1.107149, 7.76134], [1.895334, 3.152311, 7.262301], [4.424474, 4.925764, 5.694449], [3.160209, 6.990706, 6.138667], [3.160048, 2.75318, 5.162175], [3.167441, 9.377686, 15.160977], [4.424474, 3.926774, 15.792191], [3.167617, 6.063033, 16.30385], [4.424474, 8.144067, 16.930669], [3.165226, 2.664767, 17.561176], [4.424474, 4.792536, 18.1297], [3.157584, 6.883152, 18.719456], [4.424474, 8.97955, 19.329052], [5.686262, 1.113406, 0.32337], [6.95341, 3.21462, 0.9238], [5.689303, 5.307294, 1.517377], [6.953595, 7.436759, 2.089353], [5.689168, 1.954947, 2.714354], [6.953661, 4.035022, 3.332692], [5.689457, 6.16223, 3.851064], [6.953596, 0.710608, 4.480626], [4.424474, 7.334449, 14.461134], [4.424474, 3.09865, 13.497019], [3.155436, 5.160652, 13.95078], [5.684042, 6.915363, 12.354732], [4.424474, 8.970177, 11.879783], [5.689525, 3.619665, 11.431598], [4.424474, 5.645589, 10.671123], [5.688545, 7.739607, 10.023993], [4.424474, 2.338922, 9.611039], [5.689931, 4.426013, 8.944065], [4.424474, 6.459809, 8.200494], [5.688815, 1.107149, 7.76134], [4.424474, 3.150132, 7.265482], [6.953653, 4.926372, 5.691006], [5.68874, 6.990706, 6.138667], [5.6889, 2.75318, 5.162175]]}, "relaxed_by_dft_angstrom": {"symbols": ["Cu", "Cu", "Cu", "Cu", "Cu", "Cu", "Cu", "Cu", "Cu", "Cu", "Cu", "Cu", "Cu", "Cu", "Cu", "Cu", "Cu", "Cu", "Cu", "Cu", "Cu", "Cu", "Cu", "Cu", "Cu", "Cu", "Cu", "Cu", "Cu", "Cu", "Cu", "Cu", "Cu", "Cu", "Mn", "Cu", "Cu", "Cu", "Cu", "Cu", "Cu", "Cu", "Cu", "Cu", "Cu", "Cu", "Cu", "Cu", "Cu", "Cu", "Cu", "Cu", "Cu", "Cu", "Cu", "Cu", "Cu", "Cu", "Cu", "Cu", "Cu", "Cu", "Cu", "Cu", "Cu", "Cu", "Cu", "Cu", "Cu", "Cu", "Cu", "Cu", "Cu", "Cu", "Cu", "Cu", "Cu", "Cu", "Cu", "Cu", "Cu", "Cu", "Cu", "Cu", "Cu", "Cu", "Cu", "Cu", "Cu", "Cu", "Cu", "Cu", "Cu", "Cu", "Cu", "Cu"], "cell": [[7.587539, 0.0, 0.0], [0.0, 7.587539, 0.0], [0.0, 2.402721, 19.598203]], "positions": [[5.678363, 9.381804, 15.158989], [6.940951, 3.903327, 15.782057], [5.670378, 6.067004, 16.309055], [6.938203, 8.172664, 16.937819], [5.681438, 2.669929, 17.564326], [6.943698, 4.782752, 18.140281], [5.692818, 6.886904, 18.718517], [6.954445, 8.990218, 19.336227], [0.630705, 1.118037, 0.325736], [1.895864, 3.214525, 0.929105], [0.630705, 5.310295, 1.526461], [1.895311, 7.436082, 2.096334], [0.630705, 1.95037, 2.718992], [1.895188, 4.036021, 3.329126], [0.630705, 6.165452, 3.857154], [1.896004, 0.705498, 4.485406], [6.941033, 7.370414, 14.431437], [6.949955, 3.083664, 13.487608], [5.697062, 5.16774, 13.967967], [0.630705, 6.930451, 12.344914], [6.949384, 8.971028, 11.858914], [0.630705, 3.610958, 11.416628], [6.954953, 5.645411, 10.667848], [0.630705, 7.743373, 10.020808], [6.953411, 2.337884, 9.596764], [0.630705, 4.423211, 8.938345], [6.953132, 6.462413, 8.210806], [0.630705, 1.102798, 7.761864], [6.953307, 3.144457, 7.257148], [1.895006, 4.919336, 5.681598], [0.630705, 6.98005, 6.145976], [0.630705, 2.756172, 5.151194], [0.630705, 9.378079, 15.166635], [1.907998, 3.903327, 15.782057], [0.630705, 6.071069, 16.270835], [1.910746, 8.172664, 16.937819], [0.630705, 2.671786, 17.559273], [1.905251, 4.782752, 18.140281], [0.630705, 6.893985, 18.737482], [1.894503, 8.990218, 19.336227], [3.163771, 1.111098, 0.328849], [4.424474, 3.214127, 0.925071], [3.160126, 5.30734, 1.515317], [4.424474, 7.431867, 2.099405], [3.159786, 1.951189, 2.717004], [4.424474, 4.036379, 3.328637], [3.159123, 6.161642, 3.85363], [4.424474, 0.706078, 4.483749], [1.907916, 7.370414, 14.431437], [1.898993, 3.083664, 13.487608], [0.630705, 5.145617, 13.890581], [3.166997, 6.90863, 12.350342], [1.899564, 8.971028, 11.858914], [3.159988, 3.615655, 11.418247], [1.893995, 5.645411, 10.667848], [3.160791, 7.741666, 10.02892], [1.895538, 2.337884, 9.596764], [3.159274, 4.421634, 8.938393], [1.895817, 6.462413, 8.210806], [3.160441, 1.100737, 7.767349], [1.895642, 3.144457, 7.257148], [4.424474, 4.918572, 5.683802], [3.161082, 6.980118, 6.1448], [3.160088, 2.756704, 5.151008], [3.170585, 9.381804, 15.158989], [4.424474, 3.926188, 15.793757], [3.178571, 6.067004, 16.309055], [4.424474, 8.152964, 16.932273], [3.167511, 2.669929, 17.564326], [4.424474, 4.795769, 18.136758], [3.15613, 6.886904, 18.718517], [4.424474, 8.981441, 19.332416], [5.685178, 1.111098, 0.328849], [6.953084, 3.214525, 0.929105], [5.688822, 5.30734, 1.515317], [6.953638, 7.436082, 2.096334], [5.689163, 1.951189, 2.717004], [6.953761, 4.036021, 3.329126], [5.689826, 6.161642, 3.85363], [6.952945, 0.705498, 4.485406], [4.424474, 7.334847, 14.463875], [4.424474, 3.112181, 13.492291], [3.151887, 5.16774, 13.967967], [5.681952, 6.90863, 12.350342], [4.424474, 8.972552, 11.88036], [5.68896, 3.615655, 11.418247], [4.424474, 5.642708, 10.66191], [5.688157, 7.741666, 10.02892], [4.424474, 2.335638, 9.606528], [5.689675, 4.421634, 8.938393], [4.424474, 6.46309, 8.213227], [5.688508, 1.100737, 7.767349], [4.424474, 3.142001, 7.259494], [6.953943, 4.919336, 5.681598], [5.687867, 6.980118, 6.1448], [5.68886, 2.756704, 5.151008]]}}, {"cell": "clean Σ5(100) twist boundary", "dft_version": "0.2.0", "k_mesh": [4, 4, 2], "energy_eV": -663116.5369925527, "stress_GPa": [[1.9178, -0.0, -0.0], [-0.0, 1.9178, -0.0], [-0.0, -0.0, 0.3681]], "total_site_moment_bohr_magnetons": 0.0, "start_made_by": "relaxation in the learned potential PET-OMat", "start_angstrom": {"symbols": ["Cu", "Cu", "Cu", "Cu", "Cu", "Cu", "Cu", "Cu", "Cu", "Cu", "Cu", "Cu", "Cu", "Cu", "Cu", "Cu", "Cu", "Cu", "Cu", "Cu", "Cu", "Cu", "Cu", "Cu", "Cu", "Cu", "Cu", "Cu", "Cu", "Cu", "Cu", "Cu", "Cu", "Cu", "Cu", "Cu", "Cu", "Cu", "Cu", "Cu", "Cu", "Cu", "Cu", "Cu", "Cu", "Cu", "Cu", "Cu", "Cu", "Cu", "Cu", "Cu", "Cu", "Cu", "Cu", "Cu", "Cu", "Cu", "Cu", "Cu", "Cu", "Cu", "Cu", "Cu", "Cu", "Cu", "Cu", "Cu", "Cu", "Cu", "Cu", "Cu", "Cu", "Cu", "Cu", "Cu", "Cu", "Cu", "Cu", "Cu", "Cu", "Cu", "Cu", "Cu", "Cu", "Cu", "Cu", "Cu", "Cu", "Cu", "Cu", "Cu", "Cu", "Cu", "Cu", "Cu", "Cu", "Cu", "Cu", "Cu"], "cell": [[7.587539, -2.52918, 0.0], [2.52918, 7.587539, 0.0], [0.0, 0.0, 18.470154]], "positions": [[7.261656, 2.404228, 14.941692], [2.287667, 2.34322, 14.941692], [2.275986, 4.945088, 14.718425], [9.851844, 5.017777, 14.941692], [7.407034, -0.10159, 14.941692], [8.618643, 3.662441, 16.676034], [3.520868, 3.698556, 16.676034], [6.051698, 1.131611, 16.676034], [1.011396, 1.151319, 16.74681], [8.616992, 1.171027, 16.676034], [9.851674, 4.936952, 0.010568], [7.326209, -0.10142, 0.010568], [7.342481, 2.404058, 0.010568], [2.287837, 2.424045, 0.010568], [2.275986, 4.945088, 0.010568], [1.011396, 1.151319, 1.74448], [8.616992, 1.171027, 1.815255], [8.618643, 3.662441, 1.815255], [3.520868, 3.698556, 1.815255], [6.051698, 1.131611, 1.815255], [2.287667, 2.34322, 3.549598], [2.275986, 4.945088, 3.772865], [4.793484, 2.488598, 3.549598], [7.407034, -0.10159, 3.549598], [7.261656, 2.404228, 3.549598], [8.144241, 2.110033, 12.784675], [2.581862, 3.225805, 12.784675], [9.557648, 4.135192, 12.784675], [6.524449, 0.192605, 12.784675], [1.011396, 1.151319, 13.007942], [2.275986, 4.945088, 10.979556], [4.32593, 3.430202, 11.050332], [6.320052, 1.936674, 11.050332], [8.348638, 0.365964, 11.050332], [7.81358, 3.930795, 11.050332], [6.58921, 0.144246, 9.245645], [1.011396, 1.151319, 9.245645], [8.07948, 2.158392, 9.245645], [2.533503, 3.161043, 9.245645], [9.606008, 4.199954, 9.245645], [8.348638, 0.365964, 7.440958], [2.755221, 1.401616, 7.440958], [2.275986, 4.945088, 7.511734], [4.32593, 3.430202, 7.440958], [6.320052, 1.936674, 7.440958], [2.581862, 3.225805, 5.706615], [9.557648, 4.135192, 5.706615], [6.524449, 0.192605, 5.706615], [1.011396, 1.151319, 5.483348], [8.144241, 2.110033, 5.706615], [2.203297, -0.124952, 14.941692], [7.346026, 4.872399, 14.941692], [4.805165, -0.113271, 14.718425], [4.793484, 2.488598, 14.941692], [4.877854, 4.956769, 14.941692], [3.560284, 1.133261, 16.676034], [6.050047, -1.359803, 16.676034], [3.522518, 6.18997, 16.676034], [6.069755, 3.680498, 16.74681], [6.087813, 6.229386, 16.676034], [4.793315, 2.407773, 0.010568], [4.797029, 4.956939, 0.010568], [2.284122, -0.125121, 0.010568], [7.346196, 4.953224, 0.010568], [4.805165, -0.113271, 0.010568], [6.069755, 3.680498, 1.74448], [6.087813, 6.229386, 1.815255], [3.560284, 1.133261, 1.815255], [6.050047, -1.359803, 1.815255], [3.522518, 6.18997, 1.815255], [7.346026, 4.872399, 3.549598], [4.805165, -0.113271, 3.772865], [9.851844, 5.017777, 3.549598], [4.877854, 4.956769, 3.549598], [2.203297, -0.124952, 3.549598], [3.085882, -0.419147, 12.784675], [7.640221, 5.754985, 12.784675], [4.499289, 1.606012, 12.784675], [3.995269, 5.250964, 12.784675], [6.069755, 3.680498, 13.007942], [4.805165, -0.113271, 10.979556], [6.85511, -1.628157, 11.050332], [3.790872, 6.995033, 11.050332], [5.819459, 5.424323, 11.050332], [2.755221, 1.401616, 11.050332], [4.060031, 5.202605, 9.245645], [6.069755, 3.680498, 9.245645], [3.021121, -0.370788, 9.245645], [7.591862, 5.690223, 9.245645], [4.547649, 1.670774, 9.245645], [5.819459, 5.424323, 7.440958], [7.81358, 3.930795, 7.440958], [4.805165, -0.113271, 7.511734], [6.85511, -1.628157, 7.440958], [3.790872, 6.995033, 7.440958], [7.640221, 5.754985, 5.706615], [4.499289, 1.606012, 5.706615], [3.995269, 5.250964, 5.706615], [6.069755, 3.680498, 5.483348], [3.085882, -0.419147, 5.706615]]}, "relaxed_by_dft_angstrom": {"symbols": ["Cu", "Cu", "Cu", "Cu", "Cu", "Cu", "Cu", "Cu", "Cu", "Cu", "Cu", "Cu", "Cu", "Cu", "Cu", "Cu", "Cu", "Cu", "Cu", "Cu", "Cu", "Cu", "Cu", "Cu", "Cu", "Cu", "Cu", "Cu", "Cu", "Cu", "Cu", "Cu", "Cu", "Cu", "Cu", "Cu", "Cu", "Cu", "Cu", "Cu", "Cu", "Cu", "Cu", "Cu", "Cu", "Cu", "Cu", "Cu", "Cu", "Cu", "Cu", "Cu", "Cu", "Cu", "Cu", "Cu", "Cu", "Cu", "Cu", "Cu", "Cu", "Cu", "Cu", "Cu", "Cu", "Cu", "Cu", "Cu", "Cu", "Cu", "Cu", "Cu", "Cu", "Cu", "Cu", "Cu", "Cu", "Cu", "Cu", "Cu", "Cu", "Cu", "Cu", "Cu", "Cu", "Cu", "Cu", "Cu", "Cu", "Cu", "Cu", "Cu", "Cu", "Cu", "Cu", "Cu", "Cu", "Cu", "Cu", "Cu"], "cell": [[7.587539, -2.52918, 0.0], [2.52918, 7.587539, 0.0], [0.0, 0.0, 18.470154]], "positions": [[7.261656, 2.404228, 14.941692], [2.287667, 2.34322, 14.941692], [2.275986, 4.945088, 14.718425], [9.851844, 5.017777, 14.941692], [7.407034, -0.10159, 14.941692], [8.618643, 3.662441, 16.676035], [3.520868, 3.698556, 16.676035], [6.051698, 1.131611, 16.676035], [1.011396, 1.151319, 16.74681], [8.616992, 1.171027, 16.676035], [9.851674, 4.936952, 0.010568], [7.326209, -0.10142, 0.010568], [7.342481, 2.404058, 0.010568], [2.287836, 2.424045, 0.010568], [2.275986, 4.945088, 0.010568], [1.011396, 1.151319, 1.744479], [8.616992, 1.171027, 1.815255], [8.618643, 3.662441, 1.815255], [3.520868, 3.698556, 1.815255], [6.051698, 1.131611, 1.815255], [2.287667, 2.34322, 3.549598], [2.275986, 4.945088, 3.772865], [4.793484, 2.488598, 3.549598], [7.407034, -0.10159, 3.549598], [7.261656, 2.404228, 3.549598], [8.144241, 2.110032, 12.784675], [2.581862, 3.225805, 12.784675], [9.557649, 4.135192, 12.784675], [6.524449, 0.192605, 12.784675], [1.011396, 1.151319, 13.007942], [2.275986, 4.945088, 10.979556], [4.32593, 3.430202, 11.050332], [6.320052, 1.936674, 11.050332], [8.348638, 0.365964, 11.050332], [7.81358, 3.930795, 11.050332], [6.58921, 0.144246, 9.245645], [1.011396, 1.151319, 9.245645], [8.07948, 2.158392, 9.245645], [2.533503, 3.161043, 9.245645], [9.606008, 4.199954, 9.245645], [8.348638, 0.365964, 7.440958], [2.755221, 1.401616, 7.440958], [2.275986, 4.945088, 7.511733], [4.32593, 3.430202, 7.440958], [6.320052, 1.936674, 7.440958], [2.581862, 3.225805, 5.706615], [9.557649, 4.135192, 5.706615], [6.524449, 0.192605, 5.706615], [1.011396, 1.151319, 5.483348], [8.144241, 2.110032, 5.706615], [2.203297, -0.124952, 14.941692], [7.346026, 4.872399, 14.941692], [4.805165, -0.113271, 14.718425], [4.793484, 2.488598, 14.941692], [4.877854, 4.956769, 14.941692], [3.560283, 1.133261, 16.676035], [6.050047, -1.359803, 16.676035], [3.522518, 6.18997, 16.676035], [6.069755, 3.680498, 16.74681], [6.087813, 6.229386, 16.676035], [4.793315, 2.407773, 0.010568], [4.797029, 4.956939, 0.010568], [2.284122, -0.125122, 0.010568], [7.346196, 4.953224, 0.010568], [4.805165, -0.113271, 0.010568], [6.069755, 3.680498, 1.744479], [6.087813, 6.229386, 1.815255], [3.560283, 1.133261, 1.815255], [6.050047, -1.359803, 1.815255], [3.522518, 6.18997, 1.815255], [7.346026, 4.872399, 3.549598], [4.805165, -0.113271, 3.772865], [9.851844, 5.017777, 3.549598], [4.877854, 4.956769, 3.549598], [2.203297, -0.124952, 3.549598], [3.085882, -0.419147, 12.784675], [7.640221, 5.754985, 12.784675], [4.499289, 1.606012, 12.784675], [3.995269, 5.250964, 12.784675], [6.069755, 3.680498, 13.007942], [4.805165, -0.113271, 10.979556], [6.85511, -1.628158, 11.050332], [3.790872, 6.995033, 11.050332], [5.819459, 5.424323, 11.050332], [2.755221, 1.401616, 11.050332], [4.060031, 5.202605, 9.245645], [6.069755, 3.680498, 9.245645], [3.02112, -0.370788, 9.245645], [7.591862, 5.690223, 9.245645], [4.547648, 1.670774, 9.245645], [5.819459, 5.424323, 7.440958], [7.81358, 3.930795, 7.440958], [4.805165, -0.113271, 7.511733], [6.85511, -1.628158, 7.440958], [3.790872, 6.995033, 7.440958], [7.640221, 5.754985, 5.706615], [4.499289, 1.606012, 5.706615], [3.995269, 5.250964, 5.706615], [6.069755, 3.680498, 5.483348], [3.085882, -0.419147, 5.706615]]}}, {"cell": "Σ5(100) twist boundary with one Mn", "site": "in place of one Cu, 0.0 Å from site 2, 12 neighbours at 2.64–2.66 Å and the next at 3.49, +4.1 µB", "energy_from_the_grain_eV": -0.258, "dft_version": "0.2.0", "k_mesh": [4, 4, 2], "energy_eV": -660389.5112677618, "stress_GPa": [[1.4848, 0.0, 0.0], [0.0, 1.4848, -0.0], [0.0, -0.0, -0.1137]], "total_site_moment_bohr_magnetons": 4.3, "start_made_by": "relaxation in the learned potential PET-OMat", "start_angstrom": {"symbols": ["Cu", "Cu", "Cu", "Cu", "Cu", "Cu", "Cu", "Cu", "Cu", "Cu", "Cu", "Cu", "Cu", "Cu", "Cu", "Cu", "Cu", "Cu", "Cu", "Cu", "Cu", "Mn", "Cu", "Cu", "Cu", "Cu", "Cu", "Cu", "Cu", "Cu", "Cu", "Cu", "Cu", "Cu", "Cu", "Cu", "Cu", "Cu", "Cu", "Cu", "Cu", "Cu", "Cu", "Cu", "Cu", "Cu", "Cu", "Cu", "Cu", "Cu", "Cu", "Cu", "Cu", "Cu", "Cu", "Cu", "Cu", "Cu", "Cu", "Cu", "Cu", "Cu", "Cu", "Cu", "Cu", "Cu", "Cu", "Cu", "Cu", "Cu", "Cu", "Cu", "Cu", "Cu", "Cu", "Cu", "Cu", "Cu", "Cu", "Cu", "Cu", "Cu", "Cu", "Cu", "Cu", "Cu", "Cu", "Cu", "Cu", "Cu", "Cu", "Cu", "Cu", "Cu", "Cu", "Cu", "Cu", "Cu", "Cu", "Cu"], "cell": [[7.587539, -2.52918, 0.0], [2.52918, 7.587539, 0.0], [0.0, 0.0, 18.470154]], "positions": [[7.262545, 2.407083, 14.943632], [2.288997, 2.34686, 14.943632], [2.276703, 4.948557, 14.722766], [9.851947, 5.021074, 14.943632], [7.40984, -0.09865, 14.94204], [8.61941, 3.665993, 16.677973], [3.521535, 3.701942, 16.677973], [6.053073, 1.133325, 16.672732], [1.012113, 1.154788, 16.745945], [8.617626, 1.174545, 16.677973], [9.85291, 4.943901, 0.006884], [7.323408, -0.099145, 0.006208], [7.339719, 2.408045, 0.006884], [2.288035, 2.424034, 0.006884], [2.276703, 4.948557, 0.01149], [1.012113, 1.154788, 1.743399], [8.611515, 1.170658, 1.806138], [8.615522, 3.672104, 1.806138], [3.525422, 3.695831, 1.806138], [6.045077, 1.137361, 1.81496], [2.284252, 2.316934, 3.55551], [2.276703, 4.948557, 3.779935], [4.768438, 2.496761, 3.557625], [7.412445, -0.072358, 3.557625], [7.232618, 2.411828, 3.55551], [8.145677, 2.113622, 12.788889], [2.582458, 3.229992, 12.788889], [9.558486, 4.137942, 12.788889], [6.524488, 0.197775, 12.788984], [1.012113, 1.154788, 13.012097], [2.276703, 4.948557, 10.985096], [4.325577, 3.43372, 11.056919], [6.320722, 1.942386, 11.058304], [8.349404, 0.370504, 11.056919], [7.815368, 3.934215, 11.056919], [6.589233, 0.15109, 9.258389], [1.012113, 1.154788, 9.255994], [8.081454, 2.162479, 9.251832], [2.533601, 3.16577, 9.251832], [9.607344, 4.202165, 9.251832], [8.346451, 0.368736, 7.453084], [2.756986, 1.398386, 7.457951], [2.276703, 4.948557, 7.51221], [4.327344, 3.430766, 7.453084], [6.31407, 1.939094, 7.457951], [2.574264, 3.21252, 5.724636], [9.566681, 4.155414, 5.724636], [6.52358, 0.196253, 5.716452], [1.012113, 1.154788, 5.495499], [8.128205, 2.121816, 5.724636], [2.201924, -0.120954, 14.94204], [7.346214, 4.873779, 14.94204], [4.805882, -0.109802, 14.719709], [4.79473, 2.494156, 14.94204], [4.8784, 4.960852, 14.943632], [3.562755, 1.137389, 16.672732], [6.049009, -1.356993, 16.672732], [3.523318, 6.193389, 16.677973], [6.070472, 3.683967, 16.745945], [6.087872, 6.23461, 16.672732], [4.795225, 2.407723, 0.006208], [4.801226, 4.959889, 0.006884], [2.288357, -0.12046, 0.006208], [7.34572, 4.960211, 0.006208], [4.805882, -0.109802, 0.00699], [6.070472, 3.683967, 1.743399], [6.095868, 6.230574, 1.81496], [3.55872, 1.129392, 1.81496], [6.053045, -1.348997, 1.81496], [3.52943, 6.197277, 1.806138], [7.372506, 4.871174, 3.557625], [4.805882, -0.109802, 3.777381], [9.856692, 5.051001, 3.55551], [4.908326, 4.956107, 3.55551], [2.199319, -0.147246, 3.557625], [3.087276, -0.41738, 12.788984], [7.64264, 5.759131, 12.788984], [4.498305, 1.608804, 12.788984], [3.995268, 5.254313, 12.788889], [6.070472, 3.683967, 13.012097], [4.805882, -0.109802, 10.986847], [6.858071, -1.624642, 11.058304], [3.79154, 6.997431, 11.056919], [5.820223, 5.425548, 11.058304], [2.753694, 1.405037, 11.058304], [4.05949, 5.205455, 9.251832], [6.070472, 3.683967, 9.255994], [3.022532, -0.370695, 9.258389], [7.595955, 5.694386, 9.258389], [4.54499, 1.673548, 9.258389], [5.826874, 5.42884, 7.457951], [7.8136, 3.937168, 7.453084], [4.805882, -0.109802, 7.523075], [6.854779, -1.61799, 7.457951], [3.794494, 6.999199, 7.453084], [7.641118, 5.760039, 5.716452], [4.499827, 1.607895, 5.716452], [4.01274, 5.246118, 5.724636], [6.070472, 3.683967, 5.495499], [3.088185, -0.415858, 5.716452]]}, "relaxed_by_dft_angstrom": {"symbols": ["Cu", "Cu", "Cu", "Cu", "Cu", "Cu", "Cu", "Cu", "Cu", "Cu", "Cu", "Cu", "Cu", "Cu", "Cu", "Cu", "Cu", "Cu", "Cu", "Cu", "Cu", "Mn", "Cu", "Cu", "Cu", "Cu", "Cu", "Cu", "Cu", "Cu", "Cu", "Cu", "Cu", "Cu", "Cu", "Cu", "Cu", "Cu", "Cu", "Cu", "Cu", "Cu", "Cu", "Cu", "Cu", "Cu", "Cu", "Cu", "Cu", "Cu", "Cu", "Cu", "Cu", "Cu", "Cu", "Cu", "Cu", "Cu", "Cu", "Cu", "Cu", "Cu", "Cu", "Cu", "Cu", "Cu", "Cu", "Cu", "Cu", "Cu", "Cu", "Cu", "Cu", "Cu", "Cu", "Cu", "Cu", "Cu", "Cu", "Cu", "Cu", "Cu", "Cu", "Cu", "Cu", "Cu", "Cu", "Cu", "Cu", "Cu", "Cu", "Cu", "Cu", "Cu", "Cu", "Cu", "Cu", "Cu", "Cu", "Cu"], "cell": [[7.587539, -2.52918, 0.0], [2.52918, 7.587539, 0.0], [0.0, 0.0, 18.470154]], "positions": [[7.263926, 2.408054, 14.943832], [2.288026, 2.348241, 14.943832], [2.276703, 4.948557, 14.723239], [9.852919, 5.019693, 14.943832], [7.408255, -0.098158, 14.940959], [8.618722, 3.665758, 16.676155], [3.522223, 3.702177, 16.676155], [6.051377, 1.134769, 16.669161], [1.012113, 1.154788, 16.746003], [8.617861, 1.173857, 16.676155], [9.851473, 4.945337, 0.002175], [7.320348, -0.096998, 0.000256], [7.338282, 2.406609, 0.002175], [2.289471, 2.422598, 0.002175], [2.276703, 4.948557, 0.008764], [1.012113, 1.154788, 1.735212], [8.603836, 1.16639, 1.793651], [8.611255, 3.679783, 1.793651], [3.52969, 3.688152, 1.793651], [6.039359, 1.141977, 1.813005], [2.278006, 2.297841, 3.5575], [2.276703, 4.948557, 3.768189], [4.753639, 2.497214, 3.558701], [7.412898, -0.057559, 3.558701], [7.213526, 2.418074, 3.5575], [8.14466, 2.113524, 12.789213], [2.582556, 3.228975, 12.789213], [9.558388, 4.138959, 12.789213], [6.526159, 0.195186, 12.787573], [1.012113, 1.154788, 13.010539], [2.276703, 4.948557, 10.983817], [4.324786, 3.436234, 11.057286], [6.319494, 1.941366, 11.059039], [8.351919, 0.371294, 11.057286], [7.816159, 3.9317, 11.057286], [6.591186, 0.15227, 9.262306], [1.012113, 1.154788, 9.258475], [8.080976, 2.160176, 9.253788], [2.535904, 3.165292, 9.253788], [9.60504, 4.202643, 9.253788], [8.349233, 0.367229, 7.458478], [2.761561, 1.396863, 7.464063], [2.276703, 4.948557, 7.514364], [4.328851, 3.433548, 7.458478], [6.312547, 1.934519, 7.464063], [2.57918, 3.203824, 5.732529], [9.561764, 4.164111, 5.732529], [6.524465, 0.185306, 5.721338], [1.012113, 1.154788, 5.503571], [8.119508, 2.1169, 5.732529], [2.20351, -0.121447, 14.940959], [7.346707, 4.875364, 14.940959], [4.805882, -0.109802, 14.719113], [4.794238, 2.49257, 14.940959], [4.877019, 4.95988, 14.943832], [3.561311, 1.135693, 16.669161], [6.050453, -1.355297, 16.669161], [3.523083, 6.194077, 16.676155], [6.070472, 3.683967, 16.746003], [6.089567, 6.233166, 16.669161], [4.793078, 2.404663, 0.000256], [4.802662, 4.961326, 0.002175], [2.291417, -0.122607, 0.000256], [7.347867, 4.963271, 0.000256], [4.805882, -0.109802, 0.004061], [6.070472, 3.683967, 1.735212], [6.101586, 6.225957, 1.813005], [3.554103, 1.123674, 1.813005], [6.057662, -1.343279, 1.813005], [3.537108, 6.201544, 1.793651], [7.387306, 4.870721, 3.558701], [4.805882, -0.109802, 3.778166], [9.862939, 5.070094, 3.5575], [4.927419, 4.94986, 3.5575], [2.198867, -0.162046, 3.558701], [3.085605, -0.414791, 12.787573], [7.640051, 5.75746, 12.787573], [4.500894, 1.610475, 12.787573], [3.996285, 5.254411, 12.789213], [6.070472, 3.683967, 13.010539], [4.805882, -0.109802, 10.98518], [6.857051, -1.623414, 11.059039], [3.789026, 6.996641, 11.057286], [5.82145, 5.426568, 11.059039], [2.754714, 1.40381, 11.059039], [4.059968, 5.207759, 9.253788], [6.070472, 3.683967, 9.258475], [3.020579, -0.371874, 9.262306], [7.597134, 5.692433, 9.262306], [4.54381, 1.675501, 9.262306], [5.828398, 5.433415, 7.464063], [7.812094, 3.934386, 7.458478], [4.805882, -0.109802, 7.531406], [6.850204, -1.616467, 7.464063], [3.791712, 7.000706, 7.458478], [7.63017, 5.759154, 5.721338], [4.510775, 1.60878, 5.721338], [4.021436, 5.251035, 5.732529], [6.070472, 3.683967, 5.503571], [3.0873, -0.40491, 5.721338]]}}, {"cell": "Σ5(100) twist boundary with one Mn", "site": "in place of one Cu, 0.2 Å from site 1, with like sites only 2.35 Å apart, 11 neighbours at 2.41–2.90 Å and the next at 3.29, +3.9 µB", "energy_from_the_grain_eV": -0.088, "dft_version": "0.2.0", "k_mesh": [4, 4, 2], "energy_eV": -660389.3412346721, "stress_GPa": [[1.4484, -0.0698, 0.1727], [-0.0698, 1.4924, -0.3377], [0.1727, -0.3377, -0.115]], "total_site_moment_bohr_magnetons": 4.09, "start_made_by": "relaxation in the learned potential PET-OMat", "start_angstrom": {"symbols": ["Cu", "Cu", "Cu", "Cu", "Cu", "Cu", "Cu", "Cu", "Cu", "Cu", "Cu", "Cu", "Cu", "Cu", "Cu", "Cu", "Cu", "Cu", "Cu", "Cu", "Cu", "Cu", "Cu", "Cu", "Cu", "Cu", "Cu", "Cu", "Cu", "Cu", "Cu", "Cu", "Cu", "Cu", "Cu", "Cu", "Cu", "Cu", "Cu", "Cu", "Cu", "Cu", "Cu", "Cu", "Cu", "Cu", "Cu", "Cu", "Cu", "Cu", "Cu", "Cu", "Cu", "Mn", "Cu", "Cu", "Cu", "Cu", "Cu", "Cu", "Cu", "Cu", "Cu", "Cu", "Cu", "Cu", "Cu", "Cu", "Cu", "Cu", "Cu", "Cu", "Cu", "Cu", "Cu", "Cu", "Cu", "Cu", "Cu", "Cu", "Cu", "Cu", "Cu", "Cu", "Cu", "Cu", "Cu", "Cu", "Cu", "Cu", "Cu", "Cu", "Cu", "Cu", "Cu", "Cu", "Cu", "Cu", "Cu", "Cu"], "cell": [[7.587539, -2.52918, 0.0], [2.52918, 7.587539, 0.0], [0.0, 0.0, 18.470154]], "positions": [[7.253988, 2.48218, 14.951475], [2.144602, 2.458092, 14.989383], [2.299549, 4.986872, 14.730808], [9.791168, 5.093935, 14.912988], [7.313065, -0.01821, 14.966149], [8.582278, 3.742227, 16.685267], [3.46833, 3.793638, 16.693125], [5.984231, 1.223013, 16.670614], [0.940351, 1.224719, 16.765061], [8.54882, 1.256288, 16.715471], [9.800795, 5.012735, 0.026541], [7.267694, -0.020326, 0.027866], [7.284499, 2.490943, 0.022338], [2.232373, 2.503837, 0.02537], [2.226304, 5.034686, 0.027705], [0.954362, 1.220338, 1.758672], [8.564153, 1.2547, 1.812449], [8.572159, 3.743098, 1.833883], [3.477571, 3.77628, 1.820531], [5.996989, 1.217447, 1.835424], [2.215334, 2.423757, 3.530568], [2.263928, 4.986396, 3.774032], [4.720949, 2.57055, 3.59654], [7.366519, -0.01471, 3.5527], [7.226339, 2.485594, 3.559811], [8.200553, 2.015408, 12.829688], [2.659596, 3.116853, 12.798131], [9.636167, 4.068125, 12.786246], [6.571687, 0.106268, 12.755541], [1.034276, 1.125848, 13.003925], [2.317635, 4.859778, 10.989974], [4.379155, 3.347951, 11.033072], [6.392134, 1.865329, 11.043209], [8.406261, 0.297786, 11.048177], [7.881606, 3.856375, 11.057029], [6.639701, 0.07266, 9.244213], [1.065205, 1.07527, 9.245042], [8.133882, 2.087605, 9.244606], [2.583863, 3.081906, 9.247232], [9.661838, 4.119824, 9.245848], [8.402249, 0.300005, 7.445345], [2.80582, 1.324971, 7.431621], [2.315162, 4.868734, 7.51101], [4.376589, 3.354119, 7.458916], [6.374638, 1.868613, 7.44295], [2.648426, 3.153812, 5.707133], [9.625288, 4.072353, 5.715823], [6.561757, 0.107125, 5.738839], [1.043243, 1.128868, 5.49568], [8.182614, 2.023278, 5.674668], [2.180338, 0.005451, 14.951792], [7.289506, 4.935672, 14.967911], [4.772298, -0.085211, 14.725171], [4.682192, 2.597986, 14.840019], [4.867094, 5.111488, 14.947971], [3.499236, 1.229373, 16.683595], [6.001607, -1.288965, 16.693267], [3.480341, 6.286403, 16.677486], [6.010478, 3.759939, 16.746169], [6.046657, 6.324904, 16.707258], [4.739758, 2.490396, 0.015195], [4.747864, 5.04172, 0.02096], [2.229053, -0.041883, 0.027681], [7.298101, 5.030165, 0.025872], [4.756736, -0.02438, 0.022666], [6.01112, 3.750317, 1.7571], [6.038586, 6.312439, 1.812668], [3.514759, 1.215456, 1.828911], [6.00616, -1.281575, 1.823712], [3.470558, 6.271763, 1.83848], [7.274869, 4.952271, 3.533361], [4.792889, -0.069527, 3.773298], [9.782835, 5.09858, 3.594426], [4.839011, 5.044069, 3.552847], [2.171813, -0.042981, 3.559], [3.111852, -0.520189, 12.827853], [7.714764, 5.685552, 12.789946], [4.576948, 1.505813, 12.718983], [4.041117, 5.128103, 12.763816], [6.141536, 3.652784, 12.977827], [4.848029, -0.211714, 10.965368], [6.913249, -1.705439, 11.037282], [3.845007, 6.910257, 11.058584], [5.876137, 5.354206, 11.045471], [2.795241, 1.309783, 11.051507], [4.106136, 5.126916, 9.248845], [6.128138, 3.607166, 9.247347], [3.066712, -0.447334, 9.24365], [7.646764, 5.607016, 9.238093], [4.598567, 1.589369, 9.248974], [5.871621, 5.356638, 7.445053], [7.86591, 3.852963, 7.428953], [4.842593, -0.189012, 7.512115], [6.907246, -1.702269, 7.45536], [3.845466, 6.925089, 7.44093], [7.70611, 5.684825, 5.708224], [4.566916, 1.542327, 5.718118], [4.032095, 5.163417, 5.738385], [6.101003, 3.658059, 5.496477], [3.123115, -0.505629, 5.675325]]}, "relaxed_by_dft_angstrom": {"symbols": ["Cu", "Cu", "Cu", "Cu", "Cu", "Cu", "Cu", "Cu", "Cu", "Cu", "Cu", "Cu", "Cu", "Cu", "Cu", "Cu", "Cu", "Cu", "Cu", "Cu", "Cu", "Cu", "Cu", "Cu", "Cu", "Cu", "Cu", "Cu", "Cu", "Cu", "Cu", "Cu", "Cu", "Cu", "Cu", "Cu", "Cu", "Cu", "Cu", "Cu", "Cu", "Cu", "Cu", "Cu", "Cu", "Cu", "Cu", "Cu", "Cu", "Cu", "Cu", "Cu", "Cu", "Mn", "Cu", "Cu", "Cu", "Cu", "Cu", "Cu", "Cu", "Cu", "Cu", "Cu", "Cu", "Cu", "Cu", "Cu", "Cu", "Cu", "Cu", "Cu", "Cu", "Cu", "Cu", "Cu", "Cu", "Cu", "Cu", "Cu", "Cu", "Cu", "Cu", "Cu", "Cu", "Cu", "Cu", "Cu", "Cu", "Cu", "Cu", "Cu", "Cu", "Cu", "Cu", "Cu", "Cu", "Cu", "Cu", "Cu"], "cell": [[7.587539, -2.52918, 0.0], [2.52918, 7.587539, 0.0], [0.0, 0.0, 18.470154]], "positions": [[7.275593, 2.475981, 14.954202], [2.113677, 2.47647, 14.993274], [2.308555, 4.991704, 14.73247], [9.794385, 5.089996, 14.916728], [7.292786, -0.023151, 14.971894], [8.584668, 3.740009, 16.690622], [3.464554, 3.80907, 16.701024], [5.981878, 1.222655, 16.678449], [0.934403, 1.229669, 16.774667], [8.542979, 1.255782, 16.727396], [9.799111, 5.012574, 0.032691], [7.264439, -0.019907, 0.034402], [7.2824, 2.489419, 0.026865], [2.233436, 2.506584, 0.029767], [2.227196, 5.037659, 0.032919], [0.955578, 1.22063, 1.758835], [8.565732, 1.251589, 1.813342], [8.570892, 3.740132, 1.83612], [3.480147, 3.776702, 1.822846], [5.99665, 1.217955, 1.83842], [2.218981, 2.422862, 3.532878], [2.261759, 4.987002, 3.775224], [4.725443, 2.565518, 3.595245], [7.367598, -0.018059, 3.554559], [7.230814, 2.482621, 3.559201], [8.208044, 2.015363, 12.823275], [2.657131, 3.099907, 12.792201], [9.639534, 4.066215, 12.786002], [6.577885, 0.108446, 12.754117], [1.032451, 1.118755, 12.999315], [2.320034, 4.85573, 10.98337], [4.378569, 3.342465, 11.026264], [6.395968, 1.863269, 11.036113], [8.407868, 0.295903, 11.043105], [7.889855, 3.857064, 11.051935], [6.641832, 0.074153, 9.241614], [1.064042, 1.07298, 9.241848], [8.134682, 2.086489, 9.241159], [2.583813, 3.078333, 9.244058], [9.661527, 4.119883, 9.242274], [8.401762, 0.301076, 7.442999], [2.804888, 1.324155, 7.432332], [2.31569, 4.870059, 7.512316], [4.374761, 3.355861, 7.46014], [6.370663, 1.869215, 7.444669], [2.644495, 3.15632, 5.708876], [9.622934, 4.076174, 5.716809], [6.559786, 0.11181, 5.73785], [1.042107, 1.127489, 5.494823], [8.178641, 2.028949, 5.679027], [2.186519, 0.032403, 14.957744], [7.292337, 4.925331, 14.966124], [4.764067, -0.100137, 14.725023], [4.670412, 2.618807, 14.816628], [4.877099, 5.156163, 14.946218], [3.489442, 1.238061, 16.694462], [5.999667, -1.293127, 16.698534], [3.483823, 6.298199, 16.681203], [6.015273, 3.766575, 16.751213], [6.052139, 6.332456, 16.715287], [4.737992, 2.493832, 0.01631], [4.74933, 5.046688, 0.023373], [2.228416, -0.04117, 0.03297], [7.301606, 5.02888, 0.030158], [4.756938, -0.022387, 0.02764], [6.011631, 3.749834, 1.757198], [6.04106, 6.309623, 1.813276], [3.514371, 1.215087, 1.829703], [6.007129, -1.28272, 1.82764], [3.47192, 6.272194, 1.841242], [7.277444, 4.949636, 3.536259], [4.791104, -0.069975, 3.773364], [9.787139, 5.092889, 3.591802], [4.840102, 5.041617, 3.554405], [2.17676, -0.044378, 3.557672], [3.101128, -0.533742, 12.830265], [7.719383, 5.690489, 12.79192], [4.576248, 1.485474, 12.69124], [4.04102, 5.105892, 12.763867], [6.165961, 3.650607, 12.953504], [4.84925, -0.221754, 10.956289], [6.915974, -1.705059, 11.034284], [3.840861, 6.900891, 11.057736], [5.877024, 5.350726, 11.042153], [2.790736, 1.298776, 11.044376], [4.106525, 5.126806, 9.245637], [6.129247, 3.607476, 9.245088], [3.063103, -0.452785, 9.241218], [7.649076, 5.60395, 9.234651], [4.595998, 1.587215, 9.248642], [5.871003, 5.357263, 7.443121], [7.865777, 3.853655, 7.428031], [4.842062, -0.188428, 7.514882], [6.905839, -1.698817, 7.454882], [3.841778, 6.925363, 7.438969], [7.703348, 5.688161, 5.708207], [4.562952, 1.545632, 5.719841], [4.031158, 5.165222, 5.737129], [6.100408, 3.655897, 5.497493], [3.119626, -0.501313, 5.678585]]}}, {"cell": "Σ5(100) twist boundary with one Mn", "site": "in place of one Cu, 0.0 Å from site 3, with like sites only 2.49 Å apart, 12 neighbours at 2.51–2.65 Å and the next at 3.50, +3.8 µB", "energy_from_the_grain_eV": -0.05, "dft_version": "0.2.0", "k_mesh": [4, 4, 2], "energy_eV": -660389.3023151637, "stress_GPa": [[1.4921, -0.0233, 0.1135], [-0.0233, 1.4815, -0.0043], [0.1135, -0.0043, -0.1275]], "total_site_moment_bohr_magnetons": 4.07, "start_made_by": "relaxation in the learned potential PET-OMat", "start_angstrom": {"symbols": ["Cu", "Cu", "Cu", "Cu", "Cu", "Cu", "Cu", "Cu", "Cu", "Cu", "Cu", "Cu", "Cu", "Cu", "Cu", "Cu", "Cu", "Cu", "Cu", "Cu", "Cu", "Cu", "Cu", "Cu", "Cu", "Cu", "Cu", "Cu", "Cu", "Cu", "Cu", "Cu", "Cu", "Cu", "Cu", "Cu", "Cu", "Cu", "Cu", "Cu", "Cu", "Cu", "Cu", "Cu", "Cu", "Cu", "Cu", "Cu", "Cu", "Cu", "Cu", "Cu", "Cu", "Cu", "Cu", "Mn", "Cu", "Cu", "Cu", "Cu", "Cu", "Cu", "Cu", "Cu", "Cu", "Cu", "Cu", "Cu", "Cu", "Cu", "Cu", "Cu", "Cu", "Cu", "Cu", "Cu", "Cu", "Cu", "Cu", "Cu", "Cu", "Cu", "Cu", "Cu", "Cu", "Cu", "Cu", "Cu", "Cu", "Cu", "Cu", "Cu", "Cu", "Cu", "Cu", "Cu", "Cu", "Cu", "Cu", "Cu"], "cell": [[7.587539, -2.52918, 0.0], [2.52918, 7.587539, 0.0], [0.0, 0.0, 18.470154]], "positions": [[7.259872, 2.40705, 14.939627], [2.26129, 2.360222, 14.929599], [2.27721, 4.957695, 14.719808], [9.828299, 5.030065, 14.940509], [7.392735, -0.095147, 14.94501], [8.610132, 3.667591, 16.679777], [3.517335, 3.714327, 16.678879], [6.064722, 1.13578, 16.683608], [0.986748, 1.15979, 16.749561], [8.621172, 1.17739, 16.681119], [9.839865, 4.943111, 0.020149], [7.32078, -0.097731, 0.023068], [7.341843, 2.40735, 0.022368], [2.276384, 2.432232, 0.025701], [2.271366, 4.953049, 0.019562], [1.004577, 1.154543, 1.755524], [8.610873, 1.179149, 1.831303], [8.614287, 3.666823, 1.826614], [3.515691, 3.702944, 1.826076], [6.050216, 1.133545, 1.828129], [2.284969, 2.346267, 3.556104], [2.271113, 4.947068, 3.78417], [4.788425, 2.491016, 3.556649], [7.405546, -0.099252, 3.559484], [7.254502, 2.408237, 3.563741], [8.156457, 2.10894, 12.787983], [2.598935, 3.230192, 12.777761], [9.570854, 4.136578, 12.783531], [6.535307, 0.193477, 12.779375], [1.013182, 1.158419, 13.004397], [2.284856, 4.948485, 10.979654], [4.3382, 3.434515, 11.048013], [6.331131, 1.94047, 11.051359], [8.359488, 0.368977, 11.050418], [7.824823, 3.932305, 11.050385], [6.597781, 0.147914, 9.248747], [1.019293, 1.154622, 9.248028], [8.087615, 2.160734, 9.248312], [2.542035, 3.164605, 9.247238], [9.614282, 4.203173, 9.248485], [8.355434, 0.368747, 7.445659], [2.762098, 1.40556, 7.445794], [2.282414, 4.948404, 7.516823], [4.332274, 3.435192, 7.445576], [6.326098, 1.940539, 7.44627], [2.587667, 3.228344, 5.71238], [9.560681, 4.138701, 5.715325], [6.528258, 0.195619, 5.714476], [1.015485, 1.155083, 5.490903], [8.148734, 2.111447, 5.714012], [2.179549, -0.130782, 14.926151], [7.330115, 4.872331, 14.942834], [4.80482, -0.112773, 14.713494], [4.788424, 2.501809, 14.928658], [4.869427, 4.95834, 14.943242], [3.549267, 1.131146, 16.670773], [6.026151, -1.353788, 16.681456], [3.511797, 6.20615, 16.682173], [6.061722, 3.668335, 16.751956], [6.069625, 6.20971, 16.682698], [4.79416, 2.414882, 0.029544], [4.789617, 4.956309, 0.022035], [2.269069, -0.12969, 0.027892], [7.337517, 4.951434, 0.01954], [4.805444, -0.117815, 0.026245], [6.070525, 3.687086, 1.760669], [6.083762, 6.23025, 1.826617], [3.556138, 1.135465, 1.820929], [6.048368, -1.36091, 1.832126], [3.514078, 6.189628, 1.831591], [7.346902, 4.876716, 3.563173], [4.803829, -0.109549, 3.781571], [9.854172, 5.019007, 3.561707], [4.87603, 4.958071, 3.557815], [2.203312, -0.12207, 3.557592], [3.097904, -0.415123, 12.783085], [7.653353, 5.753631, 12.785212], [4.513526, 1.607392, 12.778239], [4.00649, 5.255766, 12.7817], [6.081065, 3.6879, 13.000673], [4.814646, -0.111683, 10.979195], [6.863809, -1.626284, 11.049018], [3.801306, 7.000024, 11.052143], [5.83046, 5.429608, 11.049563], [2.764913, 1.404984, 11.050013], [4.068009, 5.207145, 9.249061], [6.07887, 3.684743, 9.248076], [3.029006, -0.366356, 9.247426], [7.600182, 5.693401, 9.246852], [4.556191, 1.67465, 9.248527], [5.824915, 5.428439, 7.445988], [7.819357, 3.933448, 7.446136], [4.811524, -0.108766, 7.517573], [6.861715, -1.624577, 7.446111], [3.7971, 6.998951, 7.445585], [7.644196, 5.759864, 5.716543], [4.505583, 1.610147, 5.713894], [3.997988, 5.256627, 5.712349], [6.072114, 3.685992, 5.492275], [3.090464, -0.413841, 5.713165]]}, "relaxed_by_dft_angstrom": {"symbols": ["Cu", "Cu", "Cu", "Cu", "Cu", "Cu", "Cu", "Cu", "Cu", "Cu", "Cu", "Cu", "Cu", "Cu", "Cu", "Cu", "Cu", "Cu", "Cu", "Cu", "Cu", "Cu", "Cu", "Cu", "Cu", "Cu", "Cu", "Cu", "Cu", "Cu", "Cu", "Cu", "Cu", "Cu", "Cu", "Cu", "Cu", "Cu", "Cu", "Cu", "Cu", "Cu", "Cu", "Cu", "Cu", "Cu", "Cu", "Cu", "Cu", "Cu", "Cu", "Cu", "Cu", "Cu", "Cu", "Mn", "Cu", "Cu", "Cu", "Cu", "Cu", "Cu", "Cu", "Cu", "Cu", "Cu", "Cu", "Cu", "Cu", "Cu", "Cu", "Cu", "Cu", "Cu", "Cu", "Cu", "Cu", "Cu", "Cu", "Cu", "Cu", "Cu", "Cu", "Cu", "Cu", "Cu", "Cu", "Cu", "Cu", "Cu", "Cu", "Cu", "Cu", "Cu", "Cu", "Cu", "Cu", "Cu", "Cu", "Cu"], "cell": [[7.587539, -2.52918, 0.0], [2.52918, 7.587539, 0.0], [0.0, 0.0, 18.470154]], "positions": [[7.27004, 2.406646, 14.937769], [2.249825, 2.373158, 14.920359], [2.279019, 4.964763, 14.7179], [9.812899, 5.032744, 14.937535], [7.386928, -0.094982, 14.942501], [8.606876, 3.668261, 16.681884], [3.522961, 3.728143, 16.677347], [6.082356, 1.136104, 16.687394], [0.969783, 1.162462, 16.753176], [8.629273, 1.175684, 16.682307], [9.832508, 4.944667, 0.02365], [7.320464, -0.094942, 0.030126], [7.346026, 2.404474, 0.026571], [2.274326, 2.440507, 0.034901], [2.272773, 4.956394, 0.022459], [1.002573, 1.154872, 1.756795], [8.611786, 1.180373, 1.837491], [8.611951, 3.66554, 1.83147], [3.518148, 3.704797, 1.8303], [6.049622, 1.134222, 1.832885], [2.284543, 2.347723, 3.557941], [2.271792, 4.946623, 3.787674], [4.787705, 2.489415, 3.559916], [7.403675, -0.101254, 3.560743], [7.255688, 2.406388, 3.568856], [8.157235, 2.111743, 12.782271], [2.602574, 3.232482, 12.771769], [9.577447, 4.137342, 12.7783], [6.536203, 0.194472, 12.774606], [1.011437, 1.160952, 12.998391], [2.28628, 4.948888, 10.971451], [4.339049, 3.437446, 11.042174], [6.329951, 1.939537, 11.045611], [8.361529, 0.370378, 11.047545], [7.828323, 3.930133, 11.045462], [6.599369, 0.149374, 9.246285], [1.020433, 1.155535, 9.246524], [8.086646, 2.15825, 9.246533], [2.544604, 3.162871, 9.246225], [9.613969, 4.20519, 9.246555], [8.358081, 0.369016, 7.445382], [2.762632, 1.403335, 7.445235], [2.28261, 4.947905, 7.520946], [4.33217, 3.435017, 7.447483], [6.324945, 1.939863, 7.447681], [2.588519, 3.227117, 5.713765], [9.564684, 4.139551, 5.718779], [6.531109, 0.197081, 5.715866], [1.015913, 1.154827, 5.491431], [8.149407, 2.114262, 5.718215], [2.158051, -0.137008, 14.909929], [7.322259, 4.87038, 14.942202], [4.809026, -0.125835, 14.698837], [4.799999, 2.510568, 14.914659], [4.8645, 4.960493, 14.93816], [3.54989, 1.127198, 16.665478], [6.015371, -1.350266, 16.683385], [3.509594, 6.216543, 16.683784], [6.060133, 3.660225, 16.755588], [6.061371, 6.190266, 16.687758], [4.799581, 2.417955, 0.041153], [4.788553, 4.956799, 0.028579], [2.259639, -0.136047, 0.039097], [7.337056, 4.946907, 0.023774], [4.80818, -0.126103, 0.038212], [6.072836, 3.68602, 1.765815], [6.083225, 6.226381, 1.8307], [3.553315, 1.134885, 1.821648], [6.049185, -1.363201, 1.837342], [3.509764, 6.189938, 1.837878], [7.345319, 4.876982, 3.567212], [4.80348, -0.110081, 3.781501], [9.852503, 5.017066, 3.565245], [4.874035, 4.958846, 3.562915], [2.203917, -0.120691, 3.55813], [3.099179, -0.412893, 12.777168], [7.656431, 5.748226, 12.782247], [4.515144, 1.608615, 12.771687], [4.010356, 5.256737, 12.774473], [6.084632, 3.687143, 12.991034], [4.816396, -0.113276, 10.973361], [6.86434, -1.623888, 11.045668], [3.800985, 6.99971, 11.046239], [5.834543, 5.430102, 11.045605], [2.76601, 1.404026, 11.046603], [4.070707, 5.209485, 9.245757], [6.080039, 3.684684, 9.245968], [3.029011, -0.368446, 9.246487], [7.603431, 5.691353, 9.245312], [4.554068, 1.674796, 9.247001], [5.828169, 5.429098, 7.446356], [7.821779, 3.932013, 7.447443], [4.811821, -0.109817, 7.5198], [6.862661, -1.622316, 7.446696], [3.797169, 6.999233, 7.446292], [7.646745, 5.758841, 5.718561], [4.506904, 1.609053, 5.716465], [3.999704, 5.253936, 5.718479], [6.072162, 3.68502, 5.497205], [3.090012, -0.415473, 5.712603]]}}], "run_times": ["r²SCAN equation of state in the DFT code (1 atoms): 16 s on 16 vCPUs (Intel Xeon).", "vibrations with the learned potential PET-OMat (108 atoms): 66 s on 16 vCPUs (Intel Xeon).", "search for sites, and vibrations, with the learned potential PET-OMat, 4 runs (88 to 108 atoms): 66 to 258 s each on 16 vCPUs (Intel Xeon).", "r²SCAN relaxation, 6 runs (88 to 108 atoms): 35 to 953 s each on 16 vCPUs (AMD EPYC, Intel Xeon).", "search for the boundary's structure with the learned potential PET-OMat, 3 runs (88 to 100 atoms): 44 to 54 s each on 16 vCPUs (Intel Xeon).", "r²SCAN relaxation, 8 runs (88 to 100 atoms): 340 to 3,271 s each on 60 vCPUs (AMD EPYC, Intel Xeon)."]}